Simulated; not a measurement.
{"series": "XPS shifts: added H atoms in amorphous In–Ga–Zn oxide (In:Ga:Zn = 1:3:6)", "what_changes": "the site", "about": "These values are gathered from the members' own records, and the series may have further members that aren't given here. A pair of members is compared in the methods that have both. The methods disagree on it if two put it in opposite orders, each by more than any stated margin, and it's otherwise too close to tell if one is within that margin. Signs are counted likewise. A percentage is null where the mean size is within the margin. Agreement between methods doesn't show that they're right.", "quantities": [{"quantity": "the change from the perfect film in the mean initial-state shift of the O within 4 Å of the defect at charge −1, in eV", "methods_and_checks": ["Plane-wave PAW DFT in VASP 6.6.1, with the potentials In_d, Ga_d_GW, Zn, O and H, at 450 eV, in a periodic amorphous cell of about 72 metal atoms, made self-consistent at the one k-point (¼, ¼, ¼). Each run begins with a rough one in PBEsol, which in a charged cell gives a BRMIX warning, as it starts from neutral atoms. Every run is a single point at a structure that r²SCAN relaxed in our DFT code, in a cell that a learned potential had quenched. A defect's structure is a minimum from a search about one site. It needn't be the lowest there, nor its charge the stable one. The cell has one defect for about 100 O, and a uniform background cancels any charge. Its O are matched to the perfect film's by the least movement, which also names any vacant site, and a distance from the defect is from the nearest of that site and its H. r²SCAN and LAK are meta-GGAs, and HSE06 is a screened hybrid. A shift is a core electron's binding energy, as XPS sees it, less its element's mean in the perfect cell. An initial-state shift has no hole, and is that of the depth of r²SCAN's 1s level, for the metals too. A shift with the hole comes from the cost in total energy of taking an electron from one atom's O 1s, In 3d, Ga 2p or Zn 2p shell and out of the cell, while the valence electrons relax, without spin, and the atoms and the other core electrons are held. That cost less the 1s level's depth is set against its mean over eight O, or two atoms of that metal, drawn at random from the perfect cell, and the difference is added to the initial-state shift. A defect's cell is aligned with the perfect one on the levels of the half of the atoms that lie furthest from the defect. The atoms described are any hydroxyl's O, the nearest metal to any H on metal and, where electrons are trapped, the nearby metal or pair of metals whose spheres gain most s electrons in r²SCAN. Beside an H, those must also match the metals that hold the electrons in our DFT code. If that leaves no O or no metal, the most changed one is added, which is that within 4 Å whose 1s level the defect moves most, up or down. In, Ga and Zn count as bonded to O within 2.65, 2.35 and 2.5 Å, and to H within 2.45, 2.2 and 2.25, and H to O within 1.3. An initial-state shift can have the wrong sign beside a defect: in our first 450 or so defects, r²SCAN's hole added 0.4 to 1.0 eV at a hydroxyl, and took 0.3 to 1.0 eV from a metal with trapped electrons, 0.2 ± 0.1 from a hydride's metal and 0.1 ± 0.2 from an O beside a vacancy. Beside a charged defect that was alone, with no free carriers, the shifts would be roughly 0.2 eV higher for each positive charge and lower for each negative one, which can be 100% of them, and that isn't added. The few drawn atoms leave the zero of the shifts with a hole unsure by about 0.04 eV, or 8% of a shift of 0.5 eV. In five defects' cells, a cutoff of 600 eV or four k-points moved r²SCAN's shifts by at most 0.01 eV, or 2% of their mean size. Between gases, such shifts were within about 5% of those of PySCF with all electrons, though each metal had only two or three gases. No larger cell was tried, and no second code has repeated a film. Against hydroxyls' measured O 1s shifts in eight crystalline hydroxides and oxyhydroxides, r²SCAN's were 14% (0.16 eV) off on average, mostly too small, which passes our bar of 25%. LAK's and HSE06's were 12% off. In amorphous InGaZnO₄, ZnGa₂O₄ and ZnAl₂O₄, seven separations of O 1s from a metal's line, less the same in that metal's own oxide, were 92% (0.23 eV) off in r²SCAN, which misses that bar, though the sources themselves scatter by 0.1 to 0.3 eV. The shifts of metal–metal bonds in GaSe and InSe had the right sign and were 33% too small, but are too few for a test. No shift at a vacancy or a hydride was checked."], "members": [{"member": "cell 1, site 138", "note": "Its form is of a sort that usually isn't the lowest at this charge.", "r²SCAN": -0.02}, {"member": "cell 1, site 139", "note": "Its form is of a sort that usually isn't the lowest at this charge.", "r²SCAN": -0.01}, {"member": "cell 1, site 88", "note": "Its form is of a sort that usually isn't the lowest at this charge."}, {"member": "cell 1, site 99", "note": "Its form leaves a lasting rearrangement of the film. Its form is of a sort that usually isn't the lowest at this charge."}, {"member": "cell 2, site 124", "note": "Its form is of a sort that usually isn't the lowest at this charge.", "r²SCAN": -0.1}, {"member": "cell 2, site 127", "note": "Its form is of a sort that usually isn't the lowest at this charge.", "r²SCAN": 0.07}, {"member": "cell 2, site 146", "note": "Its form is of a sort that usually isn't the lowest at this charge.", "r²SCAN": -0.22}, {"member": "cell 2, site 80", "note": "Its form is of a sort that usually isn't the lowest at this charge.", "r²SCAN": -0.28}, {"member": "cell 3, site 112", "note": "Its form is of a sort that usually isn't the lowest at this charge."}, {"member": "cell 3, site 120", "note": "Its form leaves a lasting rearrangement of the film. Its form is of a sort that usually isn't the lowest at this charge.", "r²SCAN": -0.23}, {"member": "cell 3, site 127", "note": "Its form leaves a lasting rearrangement of the film. Its form is of a sort that usually isn't the lowest at this charge."}, {"member": "cell 3, site 132", "note": "Its form is of a sort that usually isn't the lowest at this charge.", "r²SCAN": -0.18}, {"member": "cell 4, site 107", "note": "Its form is of a sort that usually isn't the lowest at this charge.", "r²SCAN": -0.22}, {"member": "cell 4, site 108", "note": "Its form is of a sort that usually isn't the lowest at this charge.", "r²SCAN": -0.25}, {"member": "cell 4, site 70", "note": "Its form is of a sort that usually isn't the lowest at this charge."}, {"member": "cell 4, site 91", "note": "Its form is of a sort that usually isn't the lowest at this charge.", "r²SCAN": -0.18}, {"member": "cell 5, site 100", "note": "Its form leaves a lasting rearrangement of the film. Its form is of a sort that usually isn't the lowest at this charge.", "r²SCAN": -0.08}, {"member": "cell 5, site 106", "note": "Its form is of a sort that usually isn't the lowest at this charge.", "r²SCAN": -0.15}, {"member": "cell 5, site 107", "note": "Its form is of a sort that usually isn't the lowest at this charge.", "r²SCAN": -0.06}, {"member": "cell 5, site 132", "note": "Its form leaves a lasting rearrangement of the film. Its form is of a sort that usually isn't the lowest at this charge.", "r²SCAN": -0.08}, {"member": "cell 6, site 112", "note": "Its form leaves a lasting rearrangement of the film. Its form is of a sort that usually isn't the lowest at this charge.", "r²SCAN": -0.12}, {"member": "cell 6, site 124", "note": "Its form is of a sort that usually isn't the lowest at this charge.", "r²SCAN": -0.15}, {"member": "cell 6, site 73", "note": "Its form is of a sort that usually isn't the lowest at this charge.", "r²SCAN": -0.22}, {"member": "cell 6, site 96", "note": "Its form is of a sort that usually isn't the lowest at this charge.", "r²SCAN": -0.02}, {"member": "cell 7, site 102", "note": "Its form leaves a lasting rearrangement of the film. Its form is of a sort that usually isn't the lowest at this charge.", "r²SCAN": -0.15}, {"member": "cell 7, site 151", "note": "Its form is of a sort that usually isn't the lowest at this charge.", "r²SCAN": -0.08}, {"member": "cell 7, site 73", "note": "Its form is of a sort that usually isn't the lowest at this charge.", "r²SCAN": -0.12}, {"member": "cell 7, site 91", "note": "Its form is of a sort that usually isn't the lowest at this charge.", "r²SCAN": -0.09}, {"member": "cell 8, site 103", "note": "Its form is of a sort that usually isn't the lowest at this charge.", "r²SCAN": -0.12}, {"member": "cell 8, site 110", "note": "Its form leaves a lasting rearrangement of the film. Its form is of a sort that usually isn't the lowest at this charge."}, {"member": "cell 8, site 132", "note": "Its form leaves a lasting rearrangement of the film. Its form is of a sort that usually isn't the lowest at this charge.", "r²SCAN": -0.01}, {"member": "cell 8, site 78", "note": "Its form leaves a lasting rearrangement of the film. Its form is of a sort that usually isn't the lowest at this charge.", "r²SCAN": 0.1}]}, {"quantity": "the change from the perfect film in the number of the cell's O with an initial-state shift of over +0.8 eV at charge −1", "methods_and_checks": ["Plane-wave PAW DFT in VASP 6.6.1, with the potentials In_d, Ga_d_GW, Zn, O and H, at 450 eV, in a periodic amorphous cell of about 72 metal atoms, made self-consistent at the one k-point (¼, ¼, ¼). Each run begins with a rough one in PBEsol, which in a charged cell gives a BRMIX warning, as it starts from neutral atoms. Every run is a single point at a structure that r²SCAN relaxed in our DFT code, in a cell that a learned potential had quenched. A defect's structure is a minimum from a search about one site. It needn't be the lowest there, nor its charge the stable one. The cell has one defect for about 100 O, and a uniform background cancels any charge. Its O are matched to the perfect film's by the least movement, which also names any vacant site, and a distance from the defect is from the nearest of that site and its H. r²SCAN and LAK are meta-GGAs, and HSE06 is a screened hybrid. A shift is a core electron's binding energy, as XPS sees it, less its element's mean in the perfect cell. An initial-state shift has no hole, and is that of the depth of r²SCAN's 1s level, for the metals too. A shift with the hole comes from the cost in total energy of taking an electron from one atom's O 1s, In 3d, Ga 2p or Zn 2p shell and out of the cell, while the valence electrons relax, without spin, and the atoms and the other core electrons are held. That cost less the 1s level's depth is set against its mean over eight O, or two atoms of that metal, drawn at random from the perfect cell, and the difference is added to the initial-state shift. A defect's cell is aligned with the perfect one on the levels of the half of the atoms that lie furthest from the defect. The atoms described are any hydroxyl's O, the nearest metal to any H on metal and, where electrons are trapped, the nearby metal or pair of metals whose spheres gain most s electrons in r²SCAN. Beside an H, those must also match the metals that hold the electrons in our DFT code. If that leaves no O or no metal, the most changed one is added, which is that within 4 Å whose 1s level the defect moves most, up or down. In, Ga and Zn count as bonded to O within 2.65, 2.35 and 2.5 Å, and to H within 2.45, 2.2 and 2.25, and H to O within 1.3. An initial-state shift can have the wrong sign beside a defect: in our first 450 or so defects, r²SCAN's hole added 0.4 to 1.0 eV at a hydroxyl, and took 0.3 to 1.0 eV from a metal with trapped electrons, 0.2 ± 0.1 from a hydride's metal and 0.1 ± 0.2 from an O beside a vacancy. Beside a charged defect that was alone, with no free carriers, the shifts would be roughly 0.2 eV higher for each positive charge and lower for each negative one, which can be 100% of them, and that isn't added. The few drawn atoms leave the zero of the shifts with a hole unsure by about 0.04 eV, or 8% of a shift of 0.5 eV. In five defects' cells, a cutoff of 600 eV or four k-points moved r²SCAN's shifts by at most 0.01 eV, or 2% of their mean size. Between gases, such shifts were within about 5% of those of PySCF with all electrons, though each metal had only two or three gases. No larger cell was tried, and no second code has repeated a film. Against hydroxyls' measured O 1s shifts in eight crystalline hydroxides and oxyhydroxides, r²SCAN's were 14% (0.16 eV) off on average, mostly too small, which passes our bar of 25%. LAK's and HSE06's were 12% off. In amorphous InGaZnO₄, ZnGa₂O₄ and ZnAl₂O₄, seven separations of O 1s from a metal's line, less the same in that metal's own oxide, were 92% (0.23 eV) off in r²SCAN, which misses that bar, though the sources themselves scatter by 0.1 to 0.3 eV. The shifts of metal–metal bonds in GaSe and InSe had the right sign and were 33% too small, but are too few for a test. No shift at a vacancy or a hydride was checked."], "members": [{"member": "cell 1, site 138", "note": "Its form is of a sort that usually isn't the lowest at this charge.", "r²SCAN": 0.0}, {"member": "cell 1, site 139", "note": "Its form is of a sort that usually isn't the lowest at this charge.", "r²SCAN": -1.0}, {"member": "cell 1, site 88", "note": "Its form is of a sort that usually isn't the lowest at this charge.", "r²SCAN": -1.0}, {"member": "cell 1, site 99", "note": "Its form leaves a lasting rearrangement of the film. Its form is of a sort that usually isn't the lowest at this charge.", "r²SCAN": -1.0}, {"member": "cell 2, site 124", "note": "Its form is of a sort that usually isn't the lowest at this charge.", "r²SCAN": 0.0}, {"member": "cell 2, site 127", "note": "Its form is of a sort that usually isn't the lowest at this charge.", "r²SCAN": 0.0}, {"member": "cell 2, site 146", "note": "Its form is of a sort that usually isn't the lowest at this charge.", "r²SCAN": 0.0}, {"member": "cell 2, site 80", "note": "Its form is of a sort that usually isn't the lowest at this charge.", "r²SCAN": 0.0}, {"member": "cell 3, site 112", "note": "Its form is of a sort that usually isn't the lowest at this charge.", "r²SCAN": 0.0}, {"member": "cell 3, site 120", "note": "Its form leaves a lasting rearrangement of the film. Its form is of a sort that usually isn't the lowest at this charge.", "r²SCAN": -1.0}, {"member": "cell 3, site 127", "note": "Its form leaves a lasting rearrangement of the film. Its form is of a sort that usually isn't the lowest at this charge.", "r²SCAN": 0.0}, {"member": "cell 3, site 132", "note": "Its form is of a sort that usually isn't the lowest at this charge.", "r²SCAN": 0.0}, {"member": "cell 4, site 107", "note": "Its form is of a sort that usually isn't the lowest at this charge.", "r²SCAN": 0.0}, {"member": "cell 4, site 108", "note": "Its form is of a sort that usually isn't the lowest at this charge.", "r²SCAN": 0.0}, {"member": "cell 4, site 70", "note": "Its form is of a sort that usually isn't the lowest at this charge.", "r²SCAN": 2.0}, {"member": "cell 4, site 91", "note": "Its form is of a sort that usually isn't the lowest at this charge.", "r²SCAN": 0.0}, {"member": "cell 5, site 100", "note": "Its form leaves a lasting rearrangement of the film. Its form is of a sort that usually isn't the lowest at this charge.", "r²SCAN": 0.0}, {"member": "cell 5, site 106", "note": "Its form is of a sort that usually isn't the lowest at this charge.", "r²SCAN": 0.0}, {"member": "cell 5, site 107", "note": "Its form is of a sort that usually isn't the lowest at this charge.", "r²SCAN": 0.0}, {"member": "cell 5, site 132", "note": "Its form leaves a lasting rearrangement of the film. Its form is of a sort that usually isn't the lowest at this charge.", "r²SCAN": 0.0}, {"member": "cell 6, site 112", "note": "Its form leaves a lasting rearrangement of the film. Its form is of a sort that usually isn't the lowest at this charge.", "r²SCAN": 0.0}, {"member": "cell 6, site 124", "note": "Its form is of a sort that usually isn't the lowest at this charge.", "r²SCAN": -2.0}, {"member": "cell 6, site 73", "note": "Its form is of a sort that usually isn't the lowest at this charge.", "r²SCAN": -1.0}, {"member": "cell 6, site 96", "note": "Its form is of a sort that usually isn't the lowest at this charge.", "r²SCAN": 0.0}, {"member": "cell 7, site 102", "note": "Its form leaves a lasting rearrangement of the film. Its form is of a sort that usually isn't the lowest at this charge.", "r²SCAN": 0.0}, {"member": "cell 7, site 151", "note": "Its form is of a sort that usually isn't the lowest at this charge.", "r²SCAN": 1.0}, {"member": "cell 7, site 73", "note": "Its form is of a sort that usually isn't the lowest at this charge.", "r²SCAN": 1.0}, {"member": "cell 7, site 91", "note": "Its form is of a sort that usually isn't the lowest at this charge.", "r²SCAN": 0.0}, {"member": "cell 8, site 103", "note": "Its form is of a sort that usually isn't the lowest at this charge.", "r²SCAN": -1.0}, {"member": "cell 8, site 110", "note": "Its form leaves a lasting rearrangement of the film. Its form is of a sort that usually isn't the lowest at this charge.", "r²SCAN": 1.0}, {"member": "cell 8, site 132", "note": "Its form leaves a lasting rearrangement of the film. Its form is of a sort that usually isn't the lowest at this charge.", "r²SCAN": 0.0}, {"member": "cell 8, site 78", "note": "Its form leaves a lasting rearrangement of the film. Its form is of a sort that usually isn't the lowest at this charge.", "r²SCAN": 1.0}]}, {"quantity": "the change from the perfect film in the mean initial-state shift of the O other than a hydroxyl's within 4 Å of the defect at charge −1 (with two electrons trapped on metals), in eV", "methods_and_checks": ["Plane-wave PAW DFT in VASP 6.6.1, with the potentials In_d, Ga_d_GW, Zn, O and H, at 450 eV, in a periodic amorphous cell of about 72 metal atoms, made self-consistent at the one k-point (¼, ¼, ¼). Each run begins with a rough one in PBEsol, which in a charged cell gives a BRMIX warning, as it starts from neutral atoms. Every run is a single point at a structure that r²SCAN relaxed in our DFT code, in a cell that a learned potential had quenched. A defect's structure is a minimum from a search about one site. It needn't be the lowest there, nor its charge the stable one. The cell has one defect for about 100 O, and a uniform background cancels any charge. Its O are matched to the perfect film's by the least movement, which also names any vacant site, and a distance from the defect is from the nearest of that site and its H. r²SCAN and LAK are meta-GGAs, and HSE06 is a screened hybrid. A shift is a core electron's binding energy, as XPS sees it, less its element's mean in the perfect cell. An initial-state shift has no hole, and is that of the depth of r²SCAN's 1s level, for the metals too. A shift with the hole comes from the cost in total energy of taking an electron from one atom's O 1s, In 3d, Ga 2p or Zn 2p shell and out of the cell, while the valence electrons relax, without spin, and the atoms and the other core electrons are held. That cost less the 1s level's depth is set against its mean over eight O, or two atoms of that metal, drawn at random from the perfect cell, and the difference is added to the initial-state shift. A defect's cell is aligned with the perfect one on the levels of the half of the atoms that lie furthest from the defect. The atoms described are any hydroxyl's O, the nearest metal to any H on metal and, where electrons are trapped, the nearby metal or pair of metals whose spheres gain most s electrons in r²SCAN. Beside an H, those must also match the metals that hold the electrons in our DFT code. If that leaves no O or no metal, the most changed one is added, which is that within 4 Å whose 1s level the defect moves most, up or down. In, Ga and Zn count as bonded to O within 2.65, 2.35 and 2.5 Å, and to H within 2.45, 2.2 and 2.25, and H to O within 1.3. An initial-state shift can have the wrong sign beside a defect: in our first 450 or so defects, r²SCAN's hole added 0.4 to 1.0 eV at a hydroxyl, and took 0.3 to 1.0 eV from a metal with trapped electrons, 0.2 ± 0.1 from a hydride's metal and 0.1 ± 0.2 from an O beside a vacancy. Beside a charged defect that was alone, with no free carriers, the shifts would be roughly 0.2 eV higher for each positive charge and lower for each negative one, which can be 100% of them, and that isn't added. The few drawn atoms leave the zero of the shifts with a hole unsure by about 0.04 eV, or 8% of a shift of 0.5 eV. In five defects' cells, a cutoff of 600 eV or four k-points moved r²SCAN's shifts by at most 0.01 eV, or 2% of their mean size. Between gases, such shifts were within about 5% of those of PySCF with all electrons, though each metal had only two or three gases. No larger cell was tried, and no second code has repeated a film. Against hydroxyls' measured O 1s shifts in eight crystalline hydroxides and oxyhydroxides, r²SCAN's were 14% (0.16 eV) off on average, mostly too small, which passes our bar of 25%. LAK's and HSE06's were 12% off. In amorphous InGaZnO₄, ZnGa₂O₄ and ZnAl₂O₄, seven separations of O 1s from a metal's line, less the same in that metal's own oxide, were 92% (0.23 eV) off in r²SCAN, which misses that bar, though the sources themselves scatter by 0.1 to 0.3 eV. The shifts of metal–metal bonds in GaSe and InSe had the right sign and were 33% too small, but are too few for a test. No shift at a vacancy or a hydride was checked."], "members": [{"member": "cell 1, site 138", "note": "Its form is of a sort that in HSE06 is almost never as stable as charge +1, except in Ga-rich films with no In."}, {"member": "cell 1, site 139", "note": "Its form lies over another that a wider search found at its site. Its form is of a sort that in HSE06 is almost never as stable as charge +1, except in Ga-rich films with no In.", "r²SCAN": 0.0}, {"member": "cell 1, site 88", "note": "Its form is shallow in r²SCAN, and may ionise in a larger cell. Its form is of a sort that in HSE06 is almost never as stable as charge +1, except in Ga-rich films with no In.", "r²SCAN": -0.04}, {"member": "cell 1, site 99", "note": "Its form is of a sort that in HSE06 is almost never as stable as charge +1, except in Ga-rich films with no In."}, {"member": "cell 2, site 124", "note": "Its form is of a sort that in HSE06 is almost never as stable as charge +1, except in Ga-rich films with no In.", "r²SCAN": 0.03}, {"member": "cell 2, site 127", "note": "Its form leaves a lasting rearrangement of the film. Its form is of a sort that in HSE06 is almost never as stable as charge +1, except in Ga-rich films with no In.", "r²SCAN": -0.05}, {"member": "cell 2, site 146", "note": "Its form leaves a lasting rearrangement of the film. Its form lies over another that a wider search found at its site. Its form is of a sort that in HSE06 is almost never as stable as charge +1, except in Ga-rich films with no In."}, {"member": "cell 2, site 80", "note": "Its form is shallow in r²SCAN, and may ionise in a larger cell. Its form is of a sort that in HSE06 is almost never as stable as charge +1, except in Ga-rich films with no In.", "r²SCAN": -0.07}, {"member": "cell 3, site 112", "note": "Its form is shallow in r²SCAN, and may ionise in a larger cell. Its form is of a sort that in HSE06 is almost never as stable as charge +1, except in Ga-rich films with no In.", "r²SCAN": -0.16}, {"member": "cell 3, site 120", "note": "Its form leaves a lasting rearrangement of the film. Its form is of a sort that in HSE06 is almost never as stable as charge +1, except in Ga-rich films with no In.", "r²SCAN": -0.15}, {"member": "cell 3, site 127", "note": "Its form is shallow in r²SCAN, and may ionise in a larger cell. Its form is of a sort that in HSE06 is almost never as stable as charge +1, except in Ga-rich films with no In.", "r²SCAN": -0.33}, {"member": "cell 3, site 132", "note": "Its form is shallow in r²SCAN, and may ionise in a larger cell. Its form leaves a lasting rearrangement of the film. Its form is of a sort that in HSE06 is almost never as stable as charge +1, except in Ga-rich films with no In.", "r²SCAN": -0.16}, {"member": "cell 4, site 107", "note": "Its form is of a sort that in HSE06 is almost never as stable as charge +1, except in Ga-rich films with no In.", "r²SCAN": 0.0}, {"member": "cell 4, site 108", "note": "Its form leaves a lasting rearrangement of the film. Its form is of a sort that in HSE06 is almost never as stable as charge +1, except in Ga-rich films with no In."}, {"member": "cell 4, site 70", "note": "Its form leaves a lasting rearrangement of the film. Its form is of a sort that in HSE06 is almost never as stable as charge +1, except in Ga-rich films with no In.", "r²SCAN": -0.07}, {"member": "cell 4, site 91", "note": "Its form leaves a lasting rearrangement of the film. Its form is of a sort that in HSE06 is almost never as stable as charge +1, except in Ga-rich films with no In."}, {"member": "cell 5, site 100", "note": "Its form leaves a lasting rearrangement of the film. Its form is of a sort that in HSE06 is almost never as stable as charge +1, except in Ga-rich films with no In.", "r²SCAN": -0.24}, {"member": "cell 5, site 106", "note": "Its form is of a sort that in HSE06 is almost never as stable as charge +1, except in Ga-rich films with no In."}, {"member": "cell 5, site 107", "note": "Its form leaves a lasting rearrangement of the film. Its form is of a sort that in HSE06 is almost never as stable as charge +1, except in Ga-rich films with no In.", "r²SCAN": 0.0}, {"member": "cell 5, site 132", "note": "Its form leaves a lasting rearrangement of the film. Its form is of a sort that in HSE06 is almost never as stable as charge +1, except in Ga-rich films with no In.", "r²SCAN": -0.15}, {"member": "cell 6, site 112", "note": "Its form is shallow in r²SCAN, and may ionise in a larger cell. Its form leaves a lasting rearrangement of the film. Its form is of a sort that in HSE06 is almost never as stable as charge +1, except in Ga-rich films with no In.", "r²SCAN": -0.07}, {"member": "cell 6, site 124", "note": "Its form leaves a lasting rearrangement of the film. Its form lies over another that a wider search found at its site. Its form is of a sort that in HSE06 is almost never as stable as charge +1, except in Ga-rich films with no In.", "r²SCAN": -0.04}, {"member": "cell 6, site 73", "note": "Its form is of a sort that in HSE06 is almost never as stable as charge +1, except in Ga-rich films with no In.", "r²SCAN": -0.12}, {"member": "cell 6, site 96", "note": "Its form is of a sort that in HSE06 is almost never as stable as charge +1, except in Ga-rich films with no In.", "r²SCAN": 0.12}, {"member": "cell 7, site 102", "note": "Its form leaves a lasting rearrangement of the film. Its form is of a sort that in HSE06 is almost never as stable as charge +1, except in Ga-rich films with no In.", "r²SCAN": -0.12}, {"member": "cell 7, site 151", "note": "Its form is of a sort that in HSE06 is almost never as stable as charge +1, except in Ga-rich films with no In.", "r²SCAN": -0.1}, {"member": "cell 7, site 73", "note": "Its form leaves a lasting rearrangement of the film. Its form is of a sort that in HSE06 is almost never as stable as charge +1, except in Ga-rich films with no In.", "r²SCAN": -0.34}, {"member": "cell 7, site 91", "note": "Its form is shallow in r²SCAN, and may ionise in a larger cell. Its form is of a sort that in HSE06 is almost never as stable as charge +1, except in Ga-rich films with no In.", "r²SCAN": 0.06}, {"member": "cell 8, site 103", "note": "Its form leaves a lasting rearrangement of the film. Its form is of a sort that in HSE06 is almost never as stable as charge +1, except in Ga-rich films with no In.", "r²SCAN": -0.04}, {"member": "cell 8, site 110", "note": "Its form is shallow in r²SCAN, and may ionise in a larger cell. Its form lies over another that a wider search found at its site. Its form is of a sort that in HSE06 is almost never as stable as charge +1, except in Ga-rich films with no In.", "r²SCAN": -0.09}, {"member": "cell 8, site 132", "note": "Its form is shallow in r²SCAN, and may ionise in a larger cell. Its form is of a sort that in HSE06 is almost never as stable as charge +1, except in Ga-rich films with no In."}, {"member": "cell 8, site 78", "note": "Its form is of a sort that in HSE06 is almost never as stable as charge +1, except in Ga-rich films with no In."}]}, {"quantity": "the change from the perfect film in the number of the cell's O other than a hydroxyl's with an initial-state shift of over +0.8 eV at charge −1 (with two electrons trapped on metals)", "methods_and_checks": ["Plane-wave PAW DFT in VASP 6.6.1, with the potentials In_d, Ga_d_GW, Zn, O and H, at 450 eV, in a periodic amorphous cell of about 72 metal atoms, made self-consistent at the one k-point (¼, ¼, ¼). Each run begins with a rough one in PBEsol, which in a charged cell gives a BRMIX warning, as it starts from neutral atoms. Every run is a single point at a structure that r²SCAN relaxed in our DFT code, in a cell that a learned potential had quenched. A defect's structure is a minimum from a search about one site. It needn't be the lowest there, nor its charge the stable one. The cell has one defect for about 100 O, and a uniform background cancels any charge. Its O are matched to the perfect film's by the least movement, which also names any vacant site, and a distance from the defect is from the nearest of that site and its H. r²SCAN and LAK are meta-GGAs, and HSE06 is a screened hybrid. A shift is a core electron's binding energy, as XPS sees it, less its element's mean in the perfect cell. An initial-state shift has no hole, and is that of the depth of r²SCAN's 1s level, for the metals too. A shift with the hole comes from the cost in total energy of taking an electron from one atom's O 1s, In 3d, Ga 2p or Zn 2p shell and out of the cell, while the valence electrons relax, without spin, and the atoms and the other core electrons are held. That cost less the 1s level's depth is set against its mean over eight O, or two atoms of that metal, drawn at random from the perfect cell, and the difference is added to the initial-state shift. A defect's cell is aligned with the perfect one on the levels of the half of the atoms that lie furthest from the defect. The atoms described are any hydroxyl's O, the nearest metal to any H on metal and, where electrons are trapped, the nearby metal or pair of metals whose spheres gain most s electrons in r²SCAN. Beside an H, those must also match the metals that hold the electrons in our DFT code. If that leaves no O or no metal, the most changed one is added, which is that within 4 Å whose 1s level the defect moves most, up or down. In, Ga and Zn count as bonded to O within 2.65, 2.35 and 2.5 Å, and to H within 2.45, 2.2 and 2.25, and H to O within 1.3. An initial-state shift can have the wrong sign beside a defect: in our first 450 or so defects, r²SCAN's hole added 0.4 to 1.0 eV at a hydroxyl, and took 0.3 to 1.0 eV from a metal with trapped electrons, 0.2 ± 0.1 from a hydride's metal and 0.1 ± 0.2 from an O beside a vacancy. Beside a charged defect that was alone, with no free carriers, the shifts would be roughly 0.2 eV higher for each positive charge and lower for each negative one, which can be 100% of them, and that isn't added. The few drawn atoms leave the zero of the shifts with a hole unsure by about 0.04 eV, or 8% of a shift of 0.5 eV. In five defects' cells, a cutoff of 600 eV or four k-points moved r²SCAN's shifts by at most 0.01 eV, or 2% of their mean size. Between gases, such shifts were within about 5% of those of PySCF with all electrons, though each metal had only two or three gases. No larger cell was tried, and no second code has repeated a film. Against hydroxyls' measured O 1s shifts in eight crystalline hydroxides and oxyhydroxides, r²SCAN's were 14% (0.16 eV) off on average, mostly too small, which passes our bar of 25%. LAK's and HSE06's were 12% off. In amorphous InGaZnO₄, ZnGa₂O₄ and ZnAl₂O₄, seven separations of O 1s from a metal's line, less the same in that metal's own oxide, were 92% (0.23 eV) off in r²SCAN, which misses that bar, though the sources themselves scatter by 0.1 to 0.3 eV. The shifts of metal–metal bonds in GaSe and InSe had the right sign and were 33% too small, but are too few for a test. No shift at a vacancy or a hydride was checked."], "members": [{"member": "cell 1, site 138", "note": "Its form is of a sort that in HSE06 is almost never as stable as charge +1, except in Ga-rich films with no In.", "r²SCAN": -1.0}, {"member": "cell 1, site 139", "note": "Its form lies over another that a wider search found at its site. Its form is of a sort that in HSE06 is almost never as stable as charge +1, except in Ga-rich films with no In.", "r²SCAN": -1.0}, {"member": "cell 1, site 88", "note": "Its form is shallow in r²SCAN, and may ionise in a larger cell. Its form is of a sort that in HSE06 is almost never as stable as charge +1, except in Ga-rich films with no In.", "r²SCAN": -1.0}, {"member": "cell 1, site 99", "note": "Its form is of a sort that in HSE06 is almost never as stable as charge +1, except in Ga-rich films with no In.", "r²SCAN": -1.0}, {"member": "cell 2, site 124", "note": "Its form is of a sort that in HSE06 is almost never as stable as charge +1, except in Ga-rich films with no In.", "r²SCAN": 1.0}, {"member": "cell 2, site 127", "note": "Its form leaves a lasting rearrangement of the film. Its form is of a sort that in HSE06 is almost never as stable as charge +1, except in Ga-rich films with no In.", "r²SCAN": 1.0}, {"member": "cell 2, site 146", "note": "Its form leaves a lasting rearrangement of the film. Its form lies over another that a wider search found at its site. Its form is of a sort that in HSE06 is almost never as stable as charge +1, except in Ga-rich films with no In.", "r²SCAN": 1.0}, {"member": "cell 2, site 80", "note": "Its form is shallow in r²SCAN, and may ionise in a larger cell. Its form is of a sort that in HSE06 is almost never as stable as charge +1, except in Ga-rich films with no In.", "r²SCAN": 0.0}, {"member": "cell 3, site 112", "note": "Its form is shallow in r²SCAN, and may ionise in a larger cell. Its form is of a sort that in HSE06 is almost never as stable as charge +1, except in Ga-rich films with no In.", "r²SCAN": 0.0}, {"member": "cell 3, site 120", "note": "Its form leaves a lasting rearrangement of the film. Its form is of a sort that in HSE06 is almost never as stable as charge +1, except in Ga-rich films with no In.", "r²SCAN": 0.0}, {"member": "cell 3, site 127", "note": "Its form is shallow in r²SCAN, and may ionise in a larger cell. Its form is of a sort that in HSE06 is almost never as stable as charge +1, except in Ga-rich films with no In.", "r²SCAN": 0.0}, {"member": "cell 3, site 132", "note": "Its form is shallow in r²SCAN, and may ionise in a larger cell. Its form leaves a lasting rearrangement of the film. Its form is of a sort that in HSE06 is almost never as stable as charge +1, except in Ga-rich films with no In.", "r²SCAN": 0.0}, {"member": "cell 4, site 107", "note": "Its form is of a sort that in HSE06 is almost never as stable as charge +1, except in Ga-rich films with no In.", "r²SCAN": 0.0}, {"member": "cell 4, site 108", "note": "Its form leaves a lasting rearrangement of the film. Its form is of a sort that in HSE06 is almost never as stable as charge +1, except in Ga-rich films with no In.", "r²SCAN": 0.0}, {"member": "cell 4, site 70", "note": "Its form leaves a lasting rearrangement of the film. Its form is of a sort that in HSE06 is almost never as stable as charge +1, except in Ga-rich films with no In.", "r²SCAN": 2.0}, {"member": "cell 4, site 91", "note": "Its form leaves a lasting rearrangement of the film. Its form is of a sort that in HSE06 is almost never as stable as charge +1, except in Ga-rich films with no In.", "r²SCAN": -1.0}, {"member": "cell 5, site 100", "note": "Its form leaves a lasting rearrangement of the film. Its form is of a sort that in HSE06 is almost never as stable as charge +1, except in Ga-rich films with no In.", "r²SCAN": 1.0}, {"member": "cell 5, site 106", "note": "Its form is of a sort that in HSE06 is almost never as stable as charge +1, except in Ga-rich films with no In.", "r²SCAN": -1.0}, {"member": "cell 5, site 107", "note": "Its form leaves a lasting rearrangement of the film. Its form is of a sort that in HSE06 is almost never as stable as charge +1, except in Ga-rich films with no In.", "r²SCAN": 0.0}, {"member": "cell 5, site 132", "note": "Its form leaves a lasting rearrangement of the film. Its form is of a sort that in HSE06 is almost never as stable as charge +1, except in Ga-rich films with no In.", "r²SCAN": -1.0}, {"member": "cell 6, site 112", "note": "Its form is shallow in r²SCAN, and may ionise in a larger cell. Its form leaves a lasting rearrangement of the film. Its form is of a sort that in HSE06 is almost never as stable as charge +1, except in Ga-rich films with no In.", "r²SCAN": -1.0}, {"member": "cell 6, site 124", "note": "Its form leaves a lasting rearrangement of the film. Its form lies over another that a wider search found at its site. Its form is of a sort that in HSE06 is almost never as stable as charge +1, except in Ga-rich films with no In.", "r²SCAN": -2.0}, {"member": "cell 6, site 73", "note": "Its form is of a sort that in HSE06 is almost never as stable as charge +1, except in Ga-rich films with no In.", "r²SCAN": -3.0}, {"member": "cell 6, site 96", "note": "Its form is of a sort that in HSE06 is almost never as stable as charge +1, except in Ga-rich films with no In.", "r²SCAN": -2.0}, {"member": "cell 7, site 102", "note": "Its form leaves a lasting rearrangement of the film. Its form is of a sort that in HSE06 is almost never as stable as charge +1, except in Ga-rich films with no In.", "r²SCAN": 0.0}, {"member": "cell 7, site 151", "note": "Its form is of a sort that in HSE06 is almost never as stable as charge +1, except in Ga-rich films with no In.", "r²SCAN": 1.0}, {"member": "cell 7, site 73", "note": "Its form leaves a lasting rearrangement of the film. Its form is of a sort that in HSE06 is almost never as stable as charge +1, except in Ga-rich films with no In.", "r²SCAN": 0.0}, {"member": "cell 7, site 91", "note": "Its form is shallow in r²SCAN, and may ionise in a larger cell. Its form is of a sort that in HSE06 is almost never as stable as charge +1, except in Ga-rich films with no In.", "r²SCAN": 0.0}, {"member": "cell 8, site 103", "note": "Its form leaves a lasting rearrangement of the film. Its form is of a sort that in HSE06 is almost never as stable as charge +1, except in Ga-rich films with no In.", "r²SCAN": 0.0}, {"member": "cell 8, site 110", "note": "Its form is shallow in r²SCAN, and may ionise in a larger cell. Its form lies over another that a wider search found at its site. Its form is of a sort that in HSE06 is almost never as stable as charge +1, except in Ga-rich films with no In.", "r²SCAN": 0.0}, {"member": "cell 8, site 132", "note": "Its form is shallow in r²SCAN, and may ionise in a larger cell. Its form is of a sort that in HSE06 is almost never as stable as charge +1, except in Ga-rich films with no In.", "r²SCAN": 0.0}, {"member": "cell 8, site 78", "note": "Its form is of a sort that in HSE06 is almost never as stable as charge +1, except in Ga-rich films with no In.", "r²SCAN": 1.0}]}, {"quantity": "the change from the perfect film in the mean initial-state shift of the O other than a hydroxyl's within 4 Å of the defect at charge +1, in eV", "methods_and_checks": ["Plane-wave PAW DFT in VASP 6.6.1, with the potentials In_d, Ga_d_GW, Zn, O and H, at 450 eV, in a periodic amorphous cell of about 72 metal atoms, made self-consistent at the one k-point (¼, ¼, ¼). Each run begins with a rough one in PBEsol, which in a charged cell gives a BRMIX warning, as it starts from neutral atoms. Every run is a single point at a structure that r²SCAN relaxed in our DFT code, in a cell that a learned potential had quenched. A defect's structure is a minimum from a search about one site. It needn't be the lowest there, nor its charge the stable one. The cell has one defect for about 100 O, and a uniform background cancels any charge. Its O are matched to the perfect film's by the least movement, which also names any vacant site, and a distance from the defect is from the nearest of that site and its H. r²SCAN and LAK are meta-GGAs, and HSE06 is a screened hybrid. A shift is a core electron's binding energy, as XPS sees it, less its element's mean in the perfect cell. An initial-state shift has no hole, and is that of the depth of r²SCAN's 1s level, for the metals too. A shift with the hole comes from the cost in total energy of taking an electron from one atom's O 1s, In 3d, Ga 2p or Zn 2p shell and out of the cell, while the valence electrons relax, without spin, and the atoms and the other core electrons are held. That cost less the 1s level's depth is set against its mean over eight O, or two atoms of that metal, drawn at random from the perfect cell, and the difference is added to the initial-state shift. A defect's cell is aligned with the perfect one on the levels of the half of the atoms that lie furthest from the defect. The atoms described are any hydroxyl's O, the nearest metal to any H on metal and, where electrons are trapped, the nearby metal or pair of metals whose spheres gain most s electrons in r²SCAN. Beside an H, those must also match the metals that hold the electrons in our DFT code. If that leaves no O or no metal, the most changed one is added, which is that within 4 Å whose 1s level the defect moves most, up or down. In, Ga and Zn count as bonded to O within 2.65, 2.35 and 2.5 Å, and to H within 2.45, 2.2 and 2.25, and H to O within 1.3. An initial-state shift can have the wrong sign beside a defect: in our first 450 or so defects, r²SCAN's hole added 0.4 to 1.0 eV at a hydroxyl, and took 0.3 to 1.0 eV from a metal with trapped electrons, 0.2 ± 0.1 from a hydride's metal and 0.1 ± 0.2 from an O beside a vacancy. Beside a charged defect that was alone, with no free carriers, the shifts would be roughly 0.2 eV higher for each positive charge and lower for each negative one, which can be 100% of them, and that isn't added. The few drawn atoms leave the zero of the shifts with a hole unsure by about 0.04 eV, or 8% of a shift of 0.5 eV. In five defects' cells, a cutoff of 600 eV or four k-points moved r²SCAN's shifts by at most 0.01 eV, or 2% of their mean size. Between gases, such shifts were within about 5% of those of PySCF with all electrons, though each metal had only two or three gases. No larger cell was tried, and no second code has repeated a film. Against hydroxyls' measured O 1s shifts in eight crystalline hydroxides and oxyhydroxides, r²SCAN's were 14% (0.16 eV) off on average, mostly too small, which passes our bar of 25%. LAK's and HSE06's were 12% off. In amorphous InGaZnO₄, ZnGa₂O₄ and ZnAl₂O₄, seven separations of O 1s from a metal's line, less the same in that metal's own oxide, were 92% (0.23 eV) off in r²SCAN, which misses that bar, though the sources themselves scatter by 0.1 to 0.3 eV. The shifts of metal–metal bonds in GaSe and InSe had the right sign and were 33% too small, but are too few for a test. No shift at a vacancy or a hydride was checked."], "members": [{"member": "cell 1, site 138", "note": "Its form leaves a lasting rearrangement of the film.", "r²SCAN": 0.07}, {"member": "cell 1, site 139", "r²SCAN": 0.18}, {"member": "cell 1, site 88"}, {"member": "cell 2, site 124", "note": "Its form leaves a lasting rearrangement of the film.", "r²SCAN": 0.03}, {"member": "cell 2, site 127", "r²SCAN": 0.1}, {"member": "cell 2, site 146"}, {"member": "cell 2, site 80"}, {"member": "cell 3, site 112", "r²SCAN": 0.16}, {"member": "cell 3, site 120"}, {"member": "cell 3, site 127", "r²SCAN": 0.07}, {"member": "cell 3, site 132", "note": "Its form relaxes to another structure in HSE06.", "r²SCAN": 0.12}, {"member": "cell 4, site 107", "r²SCAN": 0.03}, {"member": "cell 4, site 108", "note": "Its form leaves a lasting rearrangement of the film.", "r²SCAN": 0.09}, {"member": "cell 4, site 70", "note": "Its form leaves a lasting rearrangement of the film."}, {"member": "cell 4, site 91", "r²SCAN": 0.08}, {"member": "cell 5, site 100", "r²SCAN": 0.09}, {"member": "cell 5, site 106", "note": "Its form leaves a lasting rearrangement of the film."}, {"member": "cell 5, site 107", "r²SCAN": 0.18}, {"member": "cell 5, site 132", "r²SCAN": 0.21}, {"member": "cell 6, site 112", "r²SCAN": -0.12}, {"member": "cell 6, site 124", "note": "Its form leaves a lasting rearrangement of the film. Its form lies over another that a wider search found at its site.", "r²SCAN": 0.16}, {"member": "cell 6, site 73", "r²SCAN": 0.18}, {"member": "cell 6, site 96", "note": "Its form leaves a lasting rearrangement of the film.", "r²SCAN": -0.04}, {"member": "cell 7, site 102"}, {"member": "cell 7, site 151"}, {"member": "cell 7, site 73", "r²SCAN": -0.03}, {"member": "cell 7, site 91", "note": "Its form leaves a lasting rearrangement of the film.", "r²SCAN": 0.12}, {"member": "cell 8, site 103", "note": "Its form leaves a lasting rearrangement of the film.", "r²SCAN": 0.06}, {"member": "cell 8, site 110", "r²SCAN": 0.12}, {"member": "cell 8, site 132"}, {"member": "cell 8, site 78", "r²SCAN": 0.16}]}, {"quantity": "the change from the perfect film in the number of the cell's O other than a hydroxyl's with an initial-state shift of over +0.8 eV at charge +1", "methods_and_checks": ["Plane-wave PAW DFT in VASP 6.6.1, with the potentials In_d, Ga_d_GW, Zn, O and H, at 450 eV, in a periodic amorphous cell of about 72 metal atoms, made self-consistent at the one k-point (¼, ¼, ¼). Each run begins with a rough one in PBEsol, which in a charged cell gives a BRMIX warning, as it starts from neutral atoms. Every run is a single point at a structure that r²SCAN relaxed in our DFT code, in a cell that a learned potential had quenched. A defect's structure is a minimum from a search about one site. It needn't be the lowest there, nor its charge the stable one. The cell has one defect for about 100 O, and a uniform background cancels any charge. Its O are matched to the perfect film's by the least movement, which also names any vacant site, and a distance from the defect is from the nearest of that site and its H. r²SCAN and LAK are meta-GGAs, and HSE06 is a screened hybrid. A shift is a core electron's binding energy, as XPS sees it, less its element's mean in the perfect cell. An initial-state shift has no hole, and is that of the depth of r²SCAN's 1s level, for the metals too. A shift with the hole comes from the cost in total energy of taking an electron from one atom's O 1s, In 3d, Ga 2p or Zn 2p shell and out of the cell, while the valence electrons relax, without spin, and the atoms and the other core electrons are held. That cost less the 1s level's depth is set against its mean over eight O, or two atoms of that metal, drawn at random from the perfect cell, and the difference is added to the initial-state shift. A defect's cell is aligned with the perfect one on the levels of the half of the atoms that lie furthest from the defect. The atoms described are any hydroxyl's O, the nearest metal to any H on metal and, where electrons are trapped, the nearby metal or pair of metals whose spheres gain most s electrons in r²SCAN. Beside an H, those must also match the metals that hold the electrons in our DFT code. If that leaves no O or no metal, the most changed one is added, which is that within 4 Å whose 1s level the defect moves most, up or down. In, Ga and Zn count as bonded to O within 2.65, 2.35 and 2.5 Å, and to H within 2.45, 2.2 and 2.25, and H to O within 1.3. An initial-state shift can have the wrong sign beside a defect: in our first 450 or so defects, r²SCAN's hole added 0.4 to 1.0 eV at a hydroxyl, and took 0.3 to 1.0 eV from a metal with trapped electrons, 0.2 ± 0.1 from a hydride's metal and 0.1 ± 0.2 from an O beside a vacancy. Beside a charged defect that was alone, with no free carriers, the shifts would be roughly 0.2 eV higher for each positive charge and lower for each negative one, which can be 100% of them, and that isn't added. The few drawn atoms leave the zero of the shifts with a hole unsure by about 0.04 eV, or 8% of a shift of 0.5 eV. In five defects' cells, a cutoff of 600 eV or four k-points moved r²SCAN's shifts by at most 0.01 eV, or 2% of their mean size. Between gases, such shifts were within about 5% of those of PySCF with all electrons, though each metal had only two or three gases. No larger cell was tried, and no second code has repeated a film. Against hydroxyls' measured O 1s shifts in eight crystalline hydroxides and oxyhydroxides, r²SCAN's were 14% (0.16 eV) off on average, mostly too small, which passes our bar of 25%. LAK's and HSE06's were 12% off. In amorphous InGaZnO₄, ZnGa₂O₄ and ZnAl₂O₄, seven separations of O 1s from a metal's line, less the same in that metal's own oxide, were 92% (0.23 eV) off in r²SCAN, which misses that bar, though the sources themselves scatter by 0.1 to 0.3 eV. The shifts of metal–metal bonds in GaSe and InSe had the right sign and were 33% too small, but are too few for a test. No shift at a vacancy or a hydride was checked."], "members": [{"member": "cell 1, site 138", "note": "Its form leaves a lasting rearrangement of the film.", "r²SCAN": -1.0}, {"member": "cell 1, site 139", "r²SCAN": -1.0}, {"member": "cell 1, site 88", "r²SCAN": 1.0}, {"member": "cell 2, site 124", "note": "Its form leaves a lasting rearrangement of the film.", "r²SCAN": 1.0}, {"member": "cell 2, site 127", "r²SCAN": 0.0}, {"member": "cell 2, site 146", "r²SCAN": 1.0}, {"member": "cell 2, site 80", "r²SCAN": 0.0}, {"member": "cell 3, site 112", "r²SCAN": 1.0}, {"member": "cell 3, site 120", "r²SCAN": 0.0}, {"member": "cell 3, site 127", "r²SCAN": 2.0}, {"member": "cell 3, site 132", "note": "Its form relaxes to another structure in HSE06.", "r²SCAN": 0.0}, {"member": "cell 4, site 107", "r²SCAN": 0.0}, {"member": "cell 4, site 108", "note": "Its form leaves a lasting rearrangement of the film.", "r²SCAN": 0.0}, {"member": "cell 4, site 70", "note": "Its form leaves a lasting rearrangement of the film.", "r²SCAN": 1.0}, {"member": "cell 4, site 91", "r²SCAN": 1.0}, {"member": "cell 5, site 100", "r²SCAN": 0.0}, {"member": "cell 5, site 106", "note": "Its form leaves a lasting rearrangement of the film.", "r²SCAN": 1.0}, {"member": "cell 5, site 107", "r²SCAN": 0.0}, {"member": "cell 5, site 132", "r²SCAN": -1.0}, {"member": "cell 6, site 112", "r²SCAN": -3.0}, {"member": "cell 6, site 124", "note": "Its form leaves a lasting rearrangement of the film. Its form lies over another that a wider search found at its site.", "r²SCAN": -2.0}, {"member": "cell 6, site 73", "r²SCAN": 1.0}, {"member": "cell 6, site 96", "note": "Its form leaves a lasting rearrangement of the film.", "r²SCAN": -3.0}, {"member": "cell 7, site 102", "r²SCAN": 1.0}, {"member": "cell 7, site 151", "r²SCAN": 0.0}, {"member": "cell 7, site 73", "r²SCAN": 0.0}, {"member": "cell 7, site 91", "note": "Its form leaves a lasting rearrangement of the film.", "r²SCAN": 3.0}, {"member": "cell 8, site 103", "note": "Its form leaves a lasting rearrangement of the film.", "r²SCAN": 1.0}, {"member": "cell 8, site 110", "r²SCAN": 2.0}, {"member": "cell 8, site 132", "r²SCAN": 1.0}, {"member": "cell 8, site 78", "r²SCAN": 0.0}]}, {"quantity": "the In 3d shift of a metal with a share of the trapped electrons at charge −1 (with two electrons trapped on metals), with the hole, in eV", "methods_and_checks": ["Plane-wave PAW DFT in VASP 6.6.1, with the potentials In_d, Ga_d_GW, Zn, O and H, at 450 eV, in a periodic amorphous cell of about 72 metal atoms, made self-consistent at the one k-point (¼, ¼, ¼). Each run begins with a rough one in PBEsol, which in a charged cell gives a BRMIX warning, as it starts from neutral atoms. Every run is a single point at a structure that r²SCAN relaxed in our DFT code, in a cell that a learned potential had quenched. A defect's structure is a minimum from a search about one site. It needn't be the lowest there, nor its charge the stable one. The cell has one defect for about 100 O, and a uniform background cancels any charge. Its O are matched to the perfect film's by the least movement, which also names any vacant site, and a distance from the defect is from the nearest of that site and its H. r²SCAN and LAK are meta-GGAs, and HSE06 is a screened hybrid. A shift is a core electron's binding energy, as XPS sees it, less its element's mean in the perfect cell. An initial-state shift has no hole, and is that of the depth of r²SCAN's 1s level, for the metals too. A shift with the hole comes from the cost in total energy of taking an electron from one atom's O 1s, In 3d, Ga 2p or Zn 2p shell and out of the cell, while the valence electrons relax, without spin, and the atoms and the other core electrons are held. That cost less the 1s level's depth is set against its mean over eight O, or two atoms of that metal, drawn at random from the perfect cell, and the difference is added to the initial-state shift. A defect's cell is aligned with the perfect one on the levels of the half of the atoms that lie furthest from the defect. The atoms described are any hydroxyl's O, the nearest metal to any H on metal and, where electrons are trapped, the nearby metal or pair of metals whose spheres gain most s electrons in r²SCAN. Beside an H, those must also match the metals that hold the electrons in our DFT code. If that leaves no O or no metal, the most changed one is added, which is that within 4 Å whose 1s level the defect moves most, up or down. In, Ga and Zn count as bonded to O within 2.65, 2.35 and 2.5 Å, and to H within 2.45, 2.2 and 2.25, and H to O within 1.3. An initial-state shift can have the wrong sign beside a defect: in our first 450 or so defects, r²SCAN's hole added 0.4 to 1.0 eV at a hydroxyl, and took 0.3 to 1.0 eV from a metal with trapped electrons, 0.2 ± 0.1 from a hydride's metal and 0.1 ± 0.2 from an O beside a vacancy. Beside a charged defect that was alone, with no free carriers, the shifts would be roughly 0.2 eV higher for each positive charge and lower for each negative one, which can be 100% of them, and that isn't added. The few drawn atoms leave the zero of the shifts with a hole unsure by about 0.04 eV, or 8% of a shift of 0.5 eV. In five defects' cells, a cutoff of 600 eV or four k-points moved r²SCAN's shifts by at most 0.01 eV, or 2% of their mean size. Between gases, such shifts were within about 5% of those of PySCF with all electrons, though each metal had only two or three gases. No larger cell was tried, and no second code has repeated a film. Against hydroxyls' measured O 1s shifts in eight crystalline hydroxides and oxyhydroxides, r²SCAN's were 14% (0.16 eV) off on average, mostly too small, which passes our bar of 25%. LAK's and HSE06's were 12% off. In amorphous InGaZnO₄, ZnGa₂O₄ and ZnAl₂O₄, seven separations of O 1s from a metal's line, less the same in that metal's own oxide, were 92% (0.23 eV) off in r²SCAN, which misses that bar, though the sources themselves scatter by 0.1 to 0.3 eV. The shifts of metal–metal bonds in GaSe and InSe had the right sign and were 33% too small, but are too few for a test. No shift at a vacancy or a hydride was checked."], "members": [{"member": "cell 1, site 138, In 3 (4 O)", "note": "Its form is of a sort that in HSE06 is almost never as stable as charge +1, except in Ga-rich films with no In.", "r²SCAN": -0.61, "LAK": -0.61, "HSE06": -0.67}, {"member": "cell 1, site 138, In 5 (5 O)", "note": "Its form is of a sort that in HSE06 is almost never as stable as charge +1, except in Ga-rich films with no In.", "r²SCAN": -0.4, "LAK": -0.4, "HSE06": -0.44}, {"note": "Its form lies over another that a wider search found at its site. Its form is of a sort that in HSE06 is almost never as stable as charge +1, except in Ga-rich films with no In.", "r²SCAN": -0.31, "LAK": -0.33, "HSE06": -0.35}, {"member": "cell 1, site 99, In 3 (3 O)", "note": "Its form is of a sort that in HSE06 is almost never as stable as charge +1, except in Ga-rich films with no In.", "r²SCAN": -0.37, "LAK": -0.37, "HSE06": -0.39}, {"member": "cell 2, site 146, In 0 (4 O)", "note": "Its form leaves a lasting rearrangement of the film. Its form lies over another that a wider search found at its site. Its form is of a sort that in HSE06 is almost never as stable as charge +1, except in Ga-rich films with no In.", "r²SCAN": -0.21, "LAK": -0.23, "HSE06": -0.27}, {"member": "cell 2, site 80, In 2 (4 O)", "note": "Its form is shallow in r²SCAN, and may ionise in a larger cell. Its form is of a sort that in HSE06 is almost never as stable as charge +1, except in Ga-rich films with no In.", "r²SCAN": -0.74, "LAK": -0.76, "HSE06": -0.96}, {"note": "Its form leaves a lasting rearrangement of the film. Its form is of a sort that in HSE06 is almost never as stable as charge +1, except in Ga-rich films with no In.", "r²SCAN": -0.52, "LAK": -0.5, "HSE06": -0.6}, {"member": "cell 3, site 127, In 0 (4 O)", "note": "Its form is shallow in r²SCAN, and may ionise in a larger cell. Its form is of a sort that in HSE06 is almost never as stable as charge +1, except in Ga-rich films with no In.", "r²SCAN": -0.67, "LAK": -0.68, "HSE06": -0.75}, {"member": "cell 3, site 132, In 3 (4 O)", "note": "Its form is shallow in r²SCAN, and may ionise in a larger cell. Its form leaves a lasting rearrangement of the film. Its form is of a sort that in HSE06 is almost never as stable as charge +1, except in Ga-rich films with no In.", "r²SCAN": -1.02, "LAK": -0.99, "HSE06": -1.18}, {"member": "cell 4, site 70, In 1 (4 O)", "note": "Its form leaves a lasting rearrangement of the film. Its form is of a sort that in HSE06 is almost never as stable as charge +1, except in Ga-rich films with no In.", "r²SCAN": -0.67, "LAK": -0.71, "HSE06": -0.77}, {"member": "cell 4, site 91, In 6 (3 O)", "note": "Its form leaves a lasting rearrangement of the film. Its form is of a sort that in HSE06 is almost never as stable as charge +1, except in Ga-rich films with no In.", "r²SCAN": -0.02, "LAK": -0.06, "HSE06": -0.06}, {"member": "cell 5, site 100, In 1 (3 O)", "note": "Its form leaves a lasting rearrangement of the film. Its form is of a sort that in HSE06 is almost never as stable as charge +1, except in Ga-rich films with no In.", "HSE06": -0.16}, {"note": "Its form leaves a lasting rearrangement of the film. Its form is of a sort that in HSE06 is almost never as stable as charge +1, except in Ga-rich films with no In.", "r²SCAN": -0.5, "LAK": -0.53, "HSE06": -0.58}, {"member": "cell 5, site 132, In 6 (3 O)", "note": "Its form leaves a lasting rearrangement of the film. Its form is of a sort that in HSE06 is almost never as stable as charge +1, except in Ga-rich films with no In.", "HSE06": -0.21}, {"member": "cell 6, site 96, In 1 (3 O)", "note": "Its form is of a sort that in HSE06 is almost never as stable as charge +1, except in Ga-rich films with no In.", "LAK": -0.18}, {"member": "cell 6, site 96, In 4 (4 O)", "note": "Its form is of a sort that in HSE06 is almost never as stable as charge +1, except in Ga-rich films with no In.", "HSE06": -0.15}, {"member": "cell 7, site 73, In 5 (4 O)", "note": "Its form leaves a lasting rearrangement of the film. Its form is of a sort that in HSE06 is almost never as stable as charge +1, except in Ga-rich films with no In.", "r²SCAN": -0.39, "LAK": -0.36, "HSE06": -0.49}]}, {"quantity": "the O 1s shift of a hydroxyl's O at charge +1, with the hole, in eV", "methods_and_checks": ["Plane-wave PAW DFT in VASP 6.6.1, with the potentials In_d, Ga_d_GW, Zn, O and H, at 450 eV, in a periodic amorphous cell of about 72 metal atoms, made self-consistent at the one k-point (¼, ¼, ¼). Each run begins with a rough one in PBEsol, which in a charged cell gives a BRMIX warning, as it starts from neutral atoms. Every run is a single point at a structure that r²SCAN relaxed in our DFT code, in a cell that a learned potential had quenched. A defect's structure is a minimum from a search about one site. It needn't be the lowest there, nor its charge the stable one. The cell has one defect for about 100 O, and a uniform background cancels any charge. Its O are matched to the perfect film's by the least movement, which also names any vacant site, and a distance from the defect is from the nearest of that site and its H. r²SCAN and LAK are meta-GGAs, and HSE06 is a screened hybrid. A shift is a core electron's binding energy, as XPS sees it, less its element's mean in the perfect cell. An initial-state shift has no hole, and is that of the depth of r²SCAN's 1s level, for the metals too. A shift with the hole comes from the cost in total energy of taking an electron from one atom's O 1s, In 3d, Ga 2p or Zn 2p shell and out of the cell, while the valence electrons relax, without spin, and the atoms and the other core electrons are held. That cost less the 1s level's depth is set against its mean over eight O, or two atoms of that metal, drawn at random from the perfect cell, and the difference is added to the initial-state shift. A defect's cell is aligned with the perfect one on the levels of the half of the atoms that lie furthest from the defect. The atoms described are any hydroxyl's O, the nearest metal to any H on metal and, where electrons are trapped, the nearby metal or pair of metals whose spheres gain most s electrons in r²SCAN. Beside an H, those must also match the metals that hold the electrons in our DFT code. If that leaves no O or no metal, the most changed one is added, which is that within 4 Å whose 1s level the defect moves most, up or down. In, Ga and Zn count as bonded to O within 2.65, 2.35 and 2.5 Å, and to H within 2.45, 2.2 and 2.25, and H to O within 1.3. An initial-state shift can have the wrong sign beside a defect: in our first 450 or so defects, r²SCAN's hole added 0.4 to 1.0 eV at a hydroxyl, and took 0.3 to 1.0 eV from a metal with trapped electrons, 0.2 ± 0.1 from a hydride's metal and 0.1 ± 0.2 from an O beside a vacancy. Beside a charged defect that was alone, with no free carriers, the shifts would be roughly 0.2 eV higher for each positive charge and lower for each negative one, which can be 100% of them, and that isn't added. The few drawn atoms leave the zero of the shifts with a hole unsure by about 0.04 eV, or 8% of a shift of 0.5 eV. In five defects' cells, a cutoff of 600 eV or four k-points moved r²SCAN's shifts by at most 0.01 eV, or 2% of their mean size. Between gases, such shifts were within about 5% of those of PySCF with all electrons, though each metal had only two or three gases. No larger cell was tried, and no second code has repeated a film. Against hydroxyls' measured O 1s shifts in eight crystalline hydroxides and oxyhydroxides, r²SCAN's were 14% (0.16 eV) off on average, mostly too small, which passes our bar of 25%. LAK's and HSE06's were 12% off. In amorphous InGaZnO₄, ZnGa₂O₄ and ZnAl₂O₄, seven separations of O 1s from a metal's line, less the same in that metal's own oxide, were 92% (0.23 eV) off in r²SCAN, which misses that bar, though the sources themselves scatter by 0.1 to 0.3 eV. The shifts of metal–metal bonds in GaSe and InSe had the right sign and were 33% too small, but are too few for a test. No shift at a vacancy or a hydride was checked."], "members": [{"member": "cell 1, site 138, O 123 (Zn3)", "note": "Its form leaves a lasting rearrangement of the film.", "r²SCAN": 1.26, "LAK": 1.36, "HSE06": 1.27}, {"r²SCAN": 1.49, "LAK": 1.63, "HSE06": 1.55}, {"member": "cell 1, site 88, O 129 (Zn3)", "r²SCAN": 2.02, "HSE06": 2.11}, {"member": "cell 2, site 124, O 133 (Ga2)", "note": "Its form leaves a lasting rearrangement of the film.", "r²SCAN": 1.1, "LAK": 1.23, "HSE06": 1.1}, {"member": "cell 2, site 127, O 84 (InZn2)", "r²SCAN": 1.2, "LAK": 1.36, "HSE06": 1.24}, {"member": "cell 2, site 146, O 144 (GaZn)", "r²SCAN": 1.63, "LAK": 1.78, "HSE06": 1.65}, {"member": "cell 2, site 80, O 77 (InZn2)", "r²SCAN": 1.37, "LAK": 1.51, "HSE06": 1.4}, {"member": "cell 3, site 112, O 79 (GaZn)", "r²SCAN": 1.42, "LAK": 1.54, "HSE06": 1.44}, {"member": "cell 3, site 127, O 152 (GaZn)", "r²SCAN": 1.8, "LAK": 1.94, "HSE06": 1.83}, {"member": "cell 3, site 132, O 94 (InZn)", "note": "Its form relaxes to another structure in HSE06.", "r²SCAN": 1.22, "LAK": 1.38, "HSE06": 1.25}, {"r²SCAN": 0.86, "LAK": 0.99, "HSE06": 0.87}, {"note": "Its form leaves a lasting rearrangement of the film.", "r²SCAN": 0.47, "LAK": 0.56, "HSE06": 0.47}, {"member": "cell 4, site 70, O 149 (Zn3)", "note": "Its form leaves a lasting rearrangement of the film.", "r²SCAN": 1.25, "LAK": 1.38, "HSE06": 1.27}, {"member": "cell 4, site 91, O 106 (InGaZn)", "r²SCAN": 1.09, "LAK": 1.21, "HSE06": 1.11}, {"member": "cell 5, site 100, O 100 (GaZn)", "r²SCAN": 1.25, "LAK": 1.39, "HSE06": 1.27}, {"member": "cell 5, site 106, O 79 (InZn2)", "note": "Its form leaves a lasting rearrangement of the film.", "r²SCAN": 1.33, "HSE06": 1.33}, {"r²SCAN": 2.57, "LAK": 2.71, "HSE06": 2.64}, {"member": "cell 5, site 132, O 94 (GaZn)", "r²SCAN": 1.22, "LAK": 1.33, "HSE06": 1.24}, {"member": "cell 6, site 112, O 76 (Zn3)", "r²SCAN": 1.15, "LAK": 1.25, "HSE06": 1.17}, {"member": "cell 6, site 124, O 124 (GaZn)", "note": "Its form leaves a lasting rearrangement of the film. Its form lies over another that a wider search found at its site.", "r²SCAN": 1.15, "LAK": 1.29, "HSE06": 1.18}, {"member": "cell 6, site 73, O 98 (GaZn2)", "r²SCAN": 2.17, "LAK": 2.34, "HSE06": 2.24}, {"member": "cell 6, site 96, O 93 (InZn2)", "note": "Its form leaves a lasting rearrangement of the film.", "r²SCAN": 1.29, "LAK": 1.42, "HSE06": 1.3}, {"member": "cell 7, site 102, O 128 (GaZn)", "r²SCAN": 2.09, "LAK": 2.26, "HSE06": 2.15}, {"member": "cell 7, site 151, O 112 (GaZn2)", "r²SCAN": 1.02, "LAK": 1.11, "HSE06": 1.04}, {"member": "cell 7, site 73, O 87 (InZn)", "r²SCAN": 0.88, "LAK": 1.01, "HSE06": 0.92}, {"member": "cell 7, site 91, O 123 (Zn3)", "note": "Its form leaves a lasting rearrangement of the film.", "r²SCAN": 2.06, "LAK": 2.16, "HSE06": 2.12}, {"member": "cell 8, site 103, O 100 (Zn3)", "note": "Its form leaves a lasting rearrangement of the film.", "r²SCAN": 1.82, "LAK": 1.94, "HSE06": 1.86}, {"member": "cell 8, site 110, O 104 (Zn3)", "r²SCAN": 1.35, "HSE06": 1.38}, {"member": "cell 8, site 132, O 93 (InZn2)", "r²SCAN": 1.36, "LAK": 1.5, "HSE06": 1.39}, {"member": "cell 8, site 78, O 149 (Zn3)", "r²SCAN": 1.63, "LAK": 1.73, "HSE06": 1.65}]}, {"quantity": "the O 1s shift of a hydroxyl's O at charge −1 (with two electrons trapped on metals), with the hole, in eV", "methods_and_checks": ["Plane-wave PAW DFT in VASP 6.6.1, with the potentials In_d, Ga_d_GW, Zn, O and H, at 450 eV, in a periodic amorphous cell of about 72 metal atoms, made self-consistent at the one k-point (¼, ¼, ¼). Each run begins with a rough one in PBEsol, which in a charged cell gives a BRMIX warning, as it starts from neutral atoms. Every run is a single point at a structure that r²SCAN relaxed in our DFT code, in a cell that a learned potential had quenched. A defect's structure is a minimum from a search about one site. It needn't be the lowest there, nor its charge the stable one. The cell has one defect for about 100 O, and a uniform background cancels any charge. Its O are matched to the perfect film's by the least movement, which also names any vacant site, and a distance from the defect is from the nearest of that site and its H. r²SCAN and LAK are meta-GGAs, and HSE06 is a screened hybrid. A shift is a core electron's binding energy, as XPS sees it, less its element's mean in the perfect cell. An initial-state shift has no hole, and is that of the depth of r²SCAN's 1s level, for the metals too. A shift with the hole comes from the cost in total energy of taking an electron from one atom's O 1s, In 3d, Ga 2p or Zn 2p shell and out of the cell, while the valence electrons relax, without spin, and the atoms and the other core electrons are held. That cost less the 1s level's depth is set against its mean over eight O, or two atoms of that metal, drawn at random from the perfect cell, and the difference is added to the initial-state shift. A defect's cell is aligned with the perfect one on the levels of the half of the atoms that lie furthest from the defect. The atoms described are any hydroxyl's O, the nearest metal to any H on metal and, where electrons are trapped, the nearby metal or pair of metals whose spheres gain most s electrons in r²SCAN. Beside an H, those must also match the metals that hold the electrons in our DFT code. If that leaves no O or no metal, the most changed one is added, which is that within 4 Å whose 1s level the defect moves most, up or down. In, Ga and Zn count as bonded to O within 2.65, 2.35 and 2.5 Å, and to H within 2.45, 2.2 and 2.25, and H to O within 1.3. An initial-state shift can have the wrong sign beside a defect: in our first 450 or so defects, r²SCAN's hole added 0.4 to 1.0 eV at a hydroxyl, and took 0.3 to 1.0 eV from a metal with trapped electrons, 0.2 ± 0.1 from a hydride's metal and 0.1 ± 0.2 from an O beside a vacancy. Beside a charged defect that was alone, with no free carriers, the shifts would be roughly 0.2 eV higher for each positive charge and lower for each negative one, which can be 100% of them, and that isn't added. The few drawn atoms leave the zero of the shifts with a hole unsure by about 0.04 eV, or 8% of a shift of 0.5 eV. In five defects' cells, a cutoff of 600 eV or four k-points moved r²SCAN's shifts by at most 0.01 eV, or 2% of their mean size. Between gases, such shifts were within about 5% of those of PySCF with all electrons, though each metal had only two or three gases. No larger cell was tried, and no second code has repeated a film. Against hydroxyls' measured O 1s shifts in eight crystalline hydroxides and oxyhydroxides, r²SCAN's were 14% (0.16 eV) off on average, mostly too small, which passes our bar of 25%. LAK's and HSE06's were 12% off. In amorphous InGaZnO₄, ZnGa₂O₄ and ZnAl₂O₄, seven separations of O 1s from a metal's line, less the same in that metal's own oxide, were 92% (0.23 eV) off in r²SCAN, which misses that bar, though the sources themselves scatter by 0.1 to 0.3 eV. The shifts of metal–metal bonds in GaSe and InSe had the right sign and were 33% too small, but are too few for a test. No shift at a vacancy or a hydride was checked."], "members": [{"member": "cell 1, site 138, O 148 (GaZn2)", "note": "Its form is of a sort that in HSE06 is almost never as stable as charge +1, except in Ga-rich films with no In.", "r²SCAN": 2.0, "LAK": 2.12}, {"note": "Its form lies over another that a wider search found at its site. Its form is of a sort that in HSE06 is almost never as stable as charge +1, except in Ga-rich films with no In.", "r²SCAN": 1.34, "LAK": 1.49, "HSE06": 1.37}, {"member": "cell 1, site 88, O 129 (GaZn2)", "note": "Its form is shallow in r²SCAN, and may ionise in a larger cell. Its form is of a sort that in HSE06 is almost never as stable as charge +1, except in Ga-rich films with no In.", "r²SCAN": 0.68, "LAK": 0.77, "HSE06": 0.6}, {"member": "cell 1, site 99, O 70 (InZn2)", "note": "Its form is of a sort that in HSE06 is almost never as stable as charge +1, except in Ga-rich films with no In.", "r²SCAN": 1.19, "LAK": 1.34, "HSE06": 1.21}, {"member": "cell 2, site 124, O 124 (Zn3)", "note": "Its form is of a sort that in HSE06 is almost never as stable as charge +1, except in Ga-rich films with no In."}, {"member": "cell 2, site 127, O 75 (GaZn2)", "note": "Its form leaves a lasting rearrangement of the film. Its form is of a sort that in HSE06 is almost never as stable as charge +1, except in Ga-rich films with no In.", "r²SCAN": 2.1, "LAK": 2.24}, {"member": "cell 2, site 146, O 71 (GaZn2)", "note": "Its form leaves a lasting rearrangement of the film. Its form lies over another that a wider search found at its site. Its form is of a sort that in HSE06 is almost never as stable as charge +1, except in Ga-rich films with no In.", "r²SCAN": 0.47, "LAK": 0.54, "HSE06": 0.45}, {"member": "cell 2, site 80, O 77 (Zn2)", "note": "Its form is shallow in r²SCAN, and may ionise in a larger cell. Its form is of a sort that in HSE06 is almost never as stable as charge +1, except in Ga-rich films with no In.", "r²SCAN": 0.77, "LAK": 0.9, "HSE06": 0.73}, {"member": "cell 3, site 112, O 121 (Zn2)", "note": "Its form is shallow in r²SCAN, and may ionise in a larger cell. Its form is of a sort that in HSE06 is almost never as stable as charge +1, except in Ga-rich films with no In.", "r²SCAN": -0.05, "LAK": 0.04, "HSE06": -0.16}, {"note": "Its form leaves a lasting rearrangement of the film. Its form is of a sort that in HSE06 is almost never as stable as charge +1, except in Ga-rich films with no In.", "r²SCAN": 0.55, "LAK": 0.66, "HSE06": 0.51}, {"member": "cell 3, site 127, O 147 (GaZn)", "note": "Its form is shallow in r²SCAN, and may ionise in a larger cell. Its form is of a sort that in HSE06 is almost never as stable as charge +1, except in Ga-rich films with no In.", "r²SCAN": 1.25, "LAK": 1.4, "HSE06": 1.24}, {"member": "cell 3, site 132, O 70 (InZn2)", "note": "Its form is shallow in r²SCAN, and may ionise in a larger cell. Its form leaves a lasting rearrangement of the film. Its form is of a sort that in HSE06 is almost never as stable as charge +1, except in Ga-rich films with no In.", "r²SCAN": 1.23, "LAK": 1.31, "HSE06": 1.19}, {"note": "Its form is of a sort that in HSE06 is almost never as stable as charge +1, except in Ga-rich films with no In."}, {"note": "Its form leaves a lasting rearrangement of the film. Its form is of a sort that in HSE06 is almost never as stable as charge +1, except in Ga-rich films with no In."}, {"member": "cell 4, site 70, O 149 (Zn2)", "note": "Its form leaves a lasting rearrangement of the film. Its form is of a sort that in HSE06 is almost never as stable as charge +1, except in Ga-rich films with no In.", "r²SCAN": 0.88, "LAK": 1.01, "HSE06": 0.89}, {"member": "cell 4, site 91, O 87 (In2Zn)", "note": "Its form leaves a lasting rearrangement of the film. Its form is of a sort that in HSE06 is almost never as stable as charge +1, except in Ga-rich films with no In.", "r²SCAN": 0.62, "LAK": 0.73, "HSE06": 0.62}, {"note": "Its form leaves a lasting rearrangement of the film. Its form is of a sort that in HSE06 is almost never as stable as charge +1, except in Ga-rich films with no In.", "r²SCAN": 0.16, "LAK": 0.25}, {"member": "cell 5, site 106, O 102 (InZn)", "note": "Its form is of a sort that in HSE06 is almost never as stable as charge +1, except in Ga-rich films with no In.", "r²SCAN": 0.36, "LAK": 0.48, "HSE06": 0.32}, {"note": "Its form leaves a lasting rearrangement of the film. Its form is of a sort that in HSE06 is almost never as stable as charge +1, except in Ga-rich films with no In.", "r²SCAN": -0.03, "LAK": 0.07, "HSE06": -0.07}, {"member": "cell 5, site 132, O 82 (Zn3)", "note": "Its form leaves a lasting rearrangement of the film. Its form is of a sort that in HSE06 is almost never as stable as charge +1, except in Ga-rich films with no In.", "r²SCAN": 0.85, "LAK": 0.97, "HSE06": 0.81}, {"member": "cell 6, site 112, O 119 (GaZn2)", "note": "Its form is shallow in r²SCAN, and may ionise in a larger cell. Its form leaves a lasting rearrangement of the film. Its form is of a sort that in HSE06 is almost never as stable as charge +1, except in Ga-rich films with no In.", "r²SCAN": 0.81, "LAK": 0.9, "HSE06": 0.8}, {"member": "cell 6, site 124, O 74 (GaZn)", "note": "Its form leaves a lasting rearrangement of the film. Its form lies over another that a wider search found at its site. Its form is of a sort that in HSE06 is almost never as stable as charge +1, except in Ga-rich films with no In.", "r²SCAN": 1.69, "LAK": 1.83, "HSE06": 1.74}, {"member": "cell 6, site 73, O 73 (GaZn)", "note": "Its form is of a sort that in HSE06 is almost never as stable as charge +1, except in Ga-rich films with no In.", "LAK": 1.62, "HSE06": 1.51}, {"member": "cell 6, site 96, O 102 (InZn)", "note": "Its form is of a sort that in HSE06 is almost never as stable as charge +1, except in Ga-rich films with no In.", "r²SCAN": 0.24, "LAK": 0.38, "HSE06": 0.23}, {"member": "cell 7, site 102, O 78 (Zn3)", "note": "Its form leaves a lasting rearrangement of the film. Its form is of a sort that in HSE06 is almost never as stable as charge +1, except in Ga-rich films with no In.", "r²SCAN": 0.57, "LAK": 0.67, "HSE06": 0.56}, {"member": "cell 7, site 151, O 96 (GaZn2)", "note": "Its form is of a sort that in HSE06 is almost never as stable as charge +1, except in Ga-rich films with no In.", "r²SCAN": 0.86, "LAK": 0.94, "HSE06": 0.84}, {"member": "cell 7, site 73, O 87 (InGaZn)", "note": "Its form leaves a lasting rearrangement of the film. Its form is of a sort that in HSE06 is almost never as stable as charge +1, except in Ga-rich films with no In.", "r²SCAN": 0.36, "LAK": 0.45, "HSE06": 0.34}, {"member": "cell 7, site 91, O 123 (Zn3)", "note": "Its form is shallow in r²SCAN, and may ionise in a larger cell. Its form is of a sort that in HSE06 is almost never as stable as charge +1, except in Ga-rich films with no In.", "r²SCAN": 0.64, "LAK": 0.72, "HSE06": 0.6}, {"note": "Its form leaves a lasting rearrangement of the film. Its form is of a sort that in HSE06 is almost never as stable as charge +1, except in Ga-rich films with no In.", "r²SCAN": 0.61, "LAK": 0.78, "HSE06": 0.6}, {"member": "cell 8, site 110, O 89 (GaZn)", "note": "Its form is shallow in r²SCAN, and may ionise in a larger cell. Its form lies over another that a wider search found at its site. Its form is of a sort that in HSE06 is almost never as stable as charge +1, except in Ga-rich films with no In.", "r²SCAN": 0.79, "LAK": 0.86, "HSE06": 0.74}, {"member": "cell 8, site 132, O 124 (GaZn2)", "note": "Its form is shallow in r²SCAN, and may ionise in a larger cell. Its form is of a sort that in HSE06 is almost never as stable as charge +1, except in Ga-rich films with no In.", "r²SCAN": 0.97, "LAK": 1.07, "HSE06": 0.95}, {"member": "cell 8, site 78, O 83 (Zn2)", "note": "Its form is of a sort that in HSE06 is almost never as stable as charge +1, except in Ga-rich films with no In.", "LAK": 0.26}]}, {"quantity": "the O 1s shift of the most changed O within 4 Å at charge −1, with the hole, in eV", "methods_and_checks": ["Plane-wave PAW DFT in VASP 6.6.1, with the potentials In_d, Ga_d_GW, Zn, O and H, at 450 eV, in a periodic amorphous cell of about 72 metal atoms, made self-consistent at the one k-point (¼, ¼, ¼). Each run begins with a rough one in PBEsol, which in a charged cell gives a BRMIX warning, as it starts from neutral atoms. Every run is a single point at a structure that r²SCAN relaxed in our DFT code, in a cell that a learned potential had quenched. A defect's structure is a minimum from a search about one site. It needn't be the lowest there, nor its charge the stable one. The cell has one defect for about 100 O, and a uniform background cancels any charge. Its O are matched to the perfect film's by the least movement, which also names any vacant site, and a distance from the defect is from the nearest of that site and its H. r²SCAN and LAK are meta-GGAs, and HSE06 is a screened hybrid. A shift is a core electron's binding energy, as XPS sees it, less its element's mean in the perfect cell. An initial-state shift has no hole, and is that of the depth of r²SCAN's 1s level, for the metals too. A shift with the hole comes from the cost in total energy of taking an electron from one atom's O 1s, In 3d, Ga 2p or Zn 2p shell and out of the cell, while the valence electrons relax, without spin, and the atoms and the other core electrons are held. That cost less the 1s level's depth is set against its mean over eight O, or two atoms of that metal, drawn at random from the perfect cell, and the difference is added to the initial-state shift. A defect's cell is aligned with the perfect one on the levels of the half of the atoms that lie furthest from the defect. The atoms described are any hydroxyl's O, the nearest metal to any H on metal and, where electrons are trapped, the nearby metal or pair of metals whose spheres gain most s electrons in r²SCAN. Beside an H, those must also match the metals that hold the electrons in our DFT code. If that leaves no O or no metal, the most changed one is added, which is that within 4 Å whose 1s level the defect moves most, up or down. In, Ga and Zn count as bonded to O within 2.65, 2.35 and 2.5 Å, and to H within 2.45, 2.2 and 2.25, and H to O within 1.3. An initial-state shift can have the wrong sign beside a defect: in our first 450 or so defects, r²SCAN's hole added 0.4 to 1.0 eV at a hydroxyl, and took 0.3 to 1.0 eV from a metal with trapped electrons, 0.2 ± 0.1 from a hydride's metal and 0.1 ± 0.2 from an O beside a vacancy. Beside a charged defect that was alone, with no free carriers, the shifts would be roughly 0.2 eV higher for each positive charge and lower for each negative one, which can be 100% of them, and that isn't added. The few drawn atoms leave the zero of the shifts with a hole unsure by about 0.04 eV, or 8% of a shift of 0.5 eV. In five defects' cells, a cutoff of 600 eV or four k-points moved r²SCAN's shifts by at most 0.01 eV, or 2% of their mean size. Between gases, such shifts were within about 5% of those of PySCF with all electrons, though each metal had only two or three gases. No larger cell was tried, and no second code has repeated a film. Against hydroxyls' measured O 1s shifts in eight crystalline hydroxides and oxyhydroxides, r²SCAN's were 14% (0.16 eV) off on average, mostly too small, which passes our bar of 25%. LAK's and HSE06's were 12% off. In amorphous InGaZnO₄, ZnGa₂O₄ and ZnAl₂O₄, seven separations of O 1s from a metal's line, less the same in that metal's own oxide, were 92% (0.23 eV) off in r²SCAN, which misses that bar, though the sources themselves scatter by 0.1 to 0.3 eV. The shifts of metal–metal bonds in GaSe and InSe had the right sign and were 33% too small, but are too few for a test. No shift at a vacancy or a hydride was checked."], "members": [{"member": "cell 1, site 138, O 92 (Ga2Zn)", "note": "Its form is of a sort that usually isn't the lowest at this charge.", "r²SCAN": 0.38}, {"note": "Its form is of a sort that usually isn't the lowest at this charge.", "r²SCAN": 0.77, "LAK": 0.79, "HSE06": 0.8}, {"note": "Its form is of a sort that usually isn't the lowest at this charge.", "r²SCAN": -0.2, "HSE06": -0.2}, {"member": "cell 1, site 99, O 93 (GaZn3)", "note": "Its form leaves a lasting rearrangement of the film. Its form is of a sort that usually isn't the lowest at this charge.", "r²SCAN": 0.74, "LAK": 0.75, "HSE06": 0.78}, {"member": "cell 2, site 124, O 122 (GaZn2)", "note": "Its form is of a sort that usually isn't the lowest at this charge."}, {"member": "cell 2, site 127, O 86 (GaZn3)", "note": "Its form is of a sort that usually isn't the lowest at this charge.", "r²SCAN": 0.25, "LAK": 0.25, "HSE06": 0.25}, {"member": "cell 2, site 146, O 70 (InZn3)", "note": "Its form is of a sort that usually isn't the lowest at this charge.", "r²SCAN": -0.32, "LAK": -0.34, "HSE06": -0.31}, {"member": "cell 2, site 80, O 150 (GaZn2)", "note": "Its form is of a sort that usually isn't the lowest at this charge.", "r²SCAN": -0.89, "LAK": -0.9, "HSE06": -0.94}, {"member": "cell 3, site 112, O 122 (Ga2Zn)", "note": "Its form is of a sort that usually isn't the lowest at this charge.", "r²SCAN": -0.34, "LAK": -0.33, "HSE06": -0.35}, {"note": "Its form leaves a lasting rearrangement of the film. Its form is of a sort that usually isn't the lowest at this charge.", "r²SCAN": -0.82, "LAK": -0.84, "HSE06": -0.84}, {"member": "cell 3, site 127, O 129 (GaZn2)", "note": "Its form leaves a lasting rearrangement of the film. Its form is of a sort that usually isn't the lowest at this charge.", "r²SCAN": -0.58, "LAK": -0.6, "HSE06": -0.63}, {"member": "cell 3, site 132, O 97 (Ga2Zn)", "note": "Its form is of a sort that usually isn't the lowest at this charge.", "LAK": 0.15}, {"note": "Its form is of a sort that usually isn't the lowest at this charge.", "r²SCAN": -0.7, "LAK": -0.7, "HSE06": -0.71}, {"note": "Its form is of a sort that usually isn't the lowest at this charge.", "r²SCAN": -0.46, "LAK": -0.45, "HSE06": -0.5}, {"member": "cell 4, site 70, O 79 (GaZn3)", "note": "Its form is of a sort that usually isn't the lowest at this charge.", "r²SCAN": -0.53, "LAK": -0.57, "HSE06": -0.57}, {"member": "cell 4, site 91, O 103 (InGaZn)", "note": "Its form is of a sort that usually isn't the lowest at this charge.", "r²SCAN": -0.3, "LAK": -0.3, "HSE06": -0.29}, {"member": "cell 5, site 100, O 141 (GaZn2)", "note": "Its form leaves a lasting rearrangement of the film. Its form is of a sort that usually isn't the lowest at this charge.", "r²SCAN": -0.57, "LAK": -0.61, "HSE06": -0.62}, {"member": "cell 5, site 106, O 86 (InGaZn)", "note": "Its form is of a sort that usually isn't the lowest at this charge.", "r²SCAN": -0.38, "LAK": -0.35, "HSE06": -0.4}, {"note": "Its form is of a sort that usually isn't the lowest at this charge.", "r²SCAN": -0.02, "LAK": -0.04, "HSE06": -0.05}, {"member": "cell 5, site 132, O 114 (Zn4)", "note": "Its form leaves a lasting rearrangement of the film. Its form is of a sort that usually isn't the lowest at this charge.", "LAK": -0.16}, {"member": "cell 6, site 112, O 112 (GaZn2)", "note": "Its form leaves a lasting rearrangement of the film. Its form is of a sort that usually isn't the lowest at this charge.", "r²SCAN": -0.4, "HSE06": -0.44}, {"member": "cell 6, site 124, O 148 (GaZn2)", "note": "Its form is of a sort that usually isn't the lowest at this charge.", "r²SCAN": -0.46, "LAK": -0.47, "HSE06": -0.47}, {"member": "cell 6, site 73, O 85 (Ga2Zn)", "note": "Its form is of a sort that usually isn't the lowest at this charge.", "LAK": -0.4, "HSE06": -0.43}, {"note": "Its form is of a sort that usually isn't the lowest at this charge.", "r²SCAN": -0.77, "LAK": -0.78, "HSE06": -0.82}, {"member": "cell 7, site 102, O 78 (Zn4)", "note": "Its form leaves a lasting rearrangement of the film. Its form is of a sort that usually isn't the lowest at this charge.", "r²SCAN": -0.87, "LAK": -0.93, "HSE06": -0.9}, {"member": "cell 7, site 151, O 143 (Ga2Zn)", "note": "Its form is of a sort that usually isn't the lowest at this charge.", "LAK": -0.16, "HSE06": -0.16}, {"member": "cell 7, site 73, O 96 (GaZn2)", "note": "Its form is of a sort that usually isn't the lowest at this charge.", "r²SCAN": -0.47, "LAK": -0.46, "HSE06": -0.48}, {"member": "cell 7, site 91, O 123 (Zn4)", "note": "Its form is of a sort that usually isn't the lowest at this charge.", "r²SCAN": -0.94, "LAK": -0.99, "HSE06": -0.99}, {"member": "cell 8, site 103, O 86 (Ga2Zn2)", "note": "Its form is of a sort that usually isn't the lowest at this charge.", "r²SCAN": 0.71, "LAK": 0.68, "HSE06": 0.74}, {"member": "cell 8, site 110, O 110 (GaZn3)", "note": "Its form leaves a lasting rearrangement of the film. Its form is of a sort that usually isn't the lowest at this charge.", "LAK": -0.16, "HSE06": -0.15}, {"member": "cell 8, site 132, O 124 (GaZn3)", "note": "Its form leaves a lasting rearrangement of the film. Its form is of a sort that usually isn't the lowest at this charge.", "r²SCAN": 0.1}, {"member": "cell 8, site 78, O 100 (GaZn3)", "note": "Its form leaves a lasting rearrangement of the film. Its form is of a sort that usually isn't the lowest at this charge.", "r²SCAN": -0.24, "LAK": -0.26, "HSE06": -0.27}]}, {"quantity": "the Zn 2p shift of the nearest metal to an H on metal at charge −1, with the hole, in eV", "methods_and_checks": ["Plane-wave PAW DFT in VASP 6.6.1, with the potentials In_d, Ga_d_GW, Zn, O and H, at 450 eV, in a periodic amorphous cell of about 72 metal atoms, made self-consistent at the one k-point (¼, ¼, ¼). Each run begins with a rough one in PBEsol, which in a charged cell gives a BRMIX warning, as it starts from neutral atoms. Every run is a single point at a structure that r²SCAN relaxed in our DFT code, in a cell that a learned potential had quenched. A defect's structure is a minimum from a search about one site. It needn't be the lowest there, nor its charge the stable one. The cell has one defect for about 100 O, and a uniform background cancels any charge. Its O are matched to the perfect film's by the least movement, which also names any vacant site, and a distance from the defect is from the nearest of that site and its H. r²SCAN and LAK are meta-GGAs, and HSE06 is a screened hybrid. A shift is a core electron's binding energy, as XPS sees it, less its element's mean in the perfect cell. An initial-state shift has no hole, and is that of the depth of r²SCAN's 1s level, for the metals too. A shift with the hole comes from the cost in total energy of taking an electron from one atom's O 1s, In 3d, Ga 2p or Zn 2p shell and out of the cell, while the valence electrons relax, without spin, and the atoms and the other core electrons are held. That cost less the 1s level's depth is set against its mean over eight O, or two atoms of that metal, drawn at random from the perfect cell, and the difference is added to the initial-state shift. A defect's cell is aligned with the perfect one on the levels of the half of the atoms that lie furthest from the defect. The atoms described are any hydroxyl's O, the nearest metal to any H on metal and, where electrons are trapped, the nearby metal or pair of metals whose spheres gain most s electrons in r²SCAN. Beside an H, those must also match the metals that hold the electrons in our DFT code. If that leaves no O or no metal, the most changed one is added, which is that within 4 Å whose 1s level the defect moves most, up or down. In, Ga and Zn count as bonded to O within 2.65, 2.35 and 2.5 Å, and to H within 2.45, 2.2 and 2.25, and H to O within 1.3. An initial-state shift can have the wrong sign beside a defect: in our first 450 or so defects, r²SCAN's hole added 0.4 to 1.0 eV at a hydroxyl, and took 0.3 to 1.0 eV from a metal with trapped electrons, 0.2 ± 0.1 from a hydride's metal and 0.1 ± 0.2 from an O beside a vacancy. Beside a charged defect that was alone, with no free carriers, the shifts would be roughly 0.2 eV higher for each positive charge and lower for each negative one, which can be 100% of them, and that isn't added. The few drawn atoms leave the zero of the shifts with a hole unsure by about 0.04 eV, or 8% of a shift of 0.5 eV. In five defects' cells, a cutoff of 600 eV or four k-points moved r²SCAN's shifts by at most 0.01 eV, or 2% of their mean size. Between gases, such shifts were within about 5% of those of PySCF with all electrons, though each metal had only two or three gases. No larger cell was tried, and no second code has repeated a film. Against hydroxyls' measured O 1s shifts in eight crystalline hydroxides and oxyhydroxides, r²SCAN's were 14% (0.16 eV) off on average, mostly too small, which passes our bar of 25%. LAK's and HSE06's were 12% off. In amorphous InGaZnO₄, ZnGa₂O₄ and ZnAl₂O₄, seven separations of O 1s from a metal's line, less the same in that metal's own oxide, were 92% (0.23 eV) off in r²SCAN, which misses that bar, though the sources themselves scatter by 0.1 to 0.3 eV. The shifts of metal–metal bonds in GaSe and InSe had the right sign and were 33% too small, but are too few for a test. No shift at a vacancy or a hydride was checked."], "members": [{"member": "cell 1, site 138, Zn 53 (3 O and 1 H)", "note": "Its form is of a sort that usually isn't the lowest at this charge.", "r²SCAN": 0.02, "LAK": 0.0, "HSE06": -0.03}, {"member": "cell 1, site 88, Zn 65 (3 O and 1 H)", "note": "Its form is of a sort that usually isn't the lowest at this charge.", "r²SCAN": -0.06, "LAK": -0.12, "HSE06": -0.1}, {"member": "cell 1, site 99, Zn 35 (3 O and 1 H)", "note": "Its form leaves a lasting rearrangement of the film. Its form is of a sort that usually isn't the lowest at this charge.", "r²SCAN": 0.68, "LAK": 0.68, "HSE06": 0.69}, {"member": "cell 2, site 127, Zn 50 (3 O and 1 H)", "note": "Its form is of a sort that usually isn't the lowest at this charge.", "r²SCAN": -0.22, "LAK": -0.31, "HSE06": -0.23}, {"member": "cell 2, site 146, Zn 53 (4 O and 1 H)", "note": "Its form is of a sort that usually isn't the lowest at this charge.", "r²SCAN": -0.01, "LAK": -0.06, "HSE06": 0.0}, {"member": "cell 3, site 127, Zn 28 (3 O and 1 H)", "note": "Its form leaves a lasting rearrangement of the film. Its form is of a sort that usually isn't the lowest at this charge.", "LAK": 0.1, "HSE06": 0.12}, {"note": "Its form is of a sort that usually isn't the lowest at this charge.", "r²SCAN": 0.16, "LAK": 0.12, "HSE06": 0.16}, {"member": "cell 4, site 70, Zn 61 (4 O and 1 H)", "note": "Its form is of a sort that usually isn't the lowest at this charge.", "r²SCAN": 0.38, "LAK": 0.37, "HSE06": 0.37}, {"member": "cell 4, site 91, Zn 57 (3 O and 1 H)", "note": "Its form is of a sort that usually isn't the lowest at this charge.", "r²SCAN": -0.04, "LAK": -0.1, "HSE06": -0.05}, {"member": "cell 5, site 100, Zn 57 (3 O and 1 H)", "note": "Its form leaves a lasting rearrangement of the film. Its form is of a sort that usually isn't the lowest at this charge.", "r²SCAN": 0.31, "LAK": 0.3, "HSE06": 0.27}, {"note": "Its form is of a sort that usually isn't the lowest at this charge.", "LAK": -0.2, "HSE06": -0.24}, {"member": "cell 5, site 132, Zn 68 (3 O and 1 H)", "note": "Its form leaves a lasting rearrangement of the film. Its form is of a sort that usually isn't the lowest at this charge.", "r²SCAN": 0.05, "LAK": 0.05, "HSE06": 0.0}, {"member": "cell 6, site 112, Zn 33 (3 O and 1 H)", "note": "Its form leaves a lasting rearrangement of the film. Its form is of a sort that usually isn't the lowest at this charge.", "r²SCAN": 0.1, "LAK": 0.08, "HSE06": 0.07}, {"member": "cell 6, site 124, Zn 40 (3 O and 1 H)", "note": "Its form is of a sort that usually isn't the lowest at this charge.", "r²SCAN": 0.3, "LAK": 0.32, "HSE06": 0.27}, {"member": "cell 6, site 73, Zn 58 (4 O and 1 H)", "note": "Its form is of a sort that usually isn't the lowest at this charge.", "r²SCAN": -0.28, "LAK": -0.3, "HSE06": -0.31}, {"member": "cell 6, site 96, Zn 48 (3 O and 1 H)", "note": "Its form is of a sort that usually isn't the lowest at this charge.", "r²SCAN": 0.26, "LAK": 0.27, "HSE06": 0.23}, {"member": "cell 7, site 102, Zn 49 (3 O and 1 H)", "note": "Its form leaves a lasting rearrangement of the film. Its form is of a sort that usually isn't the lowest at this charge.", "r²SCAN": -0.3, "LAK": -0.39, "HSE06": -0.33}, {"member": "cell 7, site 151, Zn 53 (3 O and 1 H)", "note": "Its form is of a sort that usually isn't the lowest at this charge.", "r²SCAN": 0.1, "HSE06": 0.06}, {"member": "cell 7, site 91, Zn 45 (3 O and 1 H)", "note": "Its form is of a sort that usually isn't the lowest at this charge.", "r²SCAN": -0.1, "LAK": -0.15, "HSE06": -0.15}, {"member": "cell 8, site 103, Zn 55 (3 O and 1 H)", "note": "Its form is of a sort that usually isn't the lowest at this charge.", "HSE06": -0.1}, {"member": "cell 8, site 110, Zn 37 (3 O and 1 H)", "note": "Its form leaves a lasting rearrangement of the film. Its form is of a sort that usually isn't the lowest at this charge.", "r²SCAN": 0.22, "LAK": 0.21, "HSE06": 0.25}, {"member": "cell 8, site 132, Zn 39 (3 O and 1 H)", "note": "Its form leaves a lasting rearrangement of the film. Its form is of a sort that usually isn't the lowest at this charge.", "r²SCAN": 0.74, "LAK": 0.79, "HSE06": 0.76}, {"member": "cell 8, site 78, Zn 35 (4 O and 1 H)", "note": "Its form leaves a lasting rearrangement of the film. Its form is of a sort that usually isn't the lowest at this charge.", "r²SCAN": 0.35, "LAK": 0.39, "HSE06": 0.38}]}, {"quantity": "the Zn 2p shift of the most changed metal within 4 Å at charge +1, with the hole, in eV", "methods_and_checks": ["Plane-wave PAW DFT in VASP 6.6.1, with the potentials In_d, Ga_d_GW, Zn, O and H, at 450 eV, in a periodic amorphous cell of about 72 metal atoms, made self-consistent at the one k-point (¼, ¼, ¼). Each run begins with a rough one in PBEsol, which in a charged cell gives a BRMIX warning, as it starts from neutral atoms. Every run is a single point at a structure that r²SCAN relaxed in our DFT code, in a cell that a learned potential had quenched. A defect's structure is a minimum from a search about one site. It needn't be the lowest there, nor its charge the stable one. The cell has one defect for about 100 O, and a uniform background cancels any charge. Its O are matched to the perfect film's by the least movement, which also names any vacant site, and a distance from the defect is from the nearest of that site and its H. r²SCAN and LAK are meta-GGAs, and HSE06 is a screened hybrid. A shift is a core electron's binding energy, as XPS sees it, less its element's mean in the perfect cell. An initial-state shift has no hole, and is that of the depth of r²SCAN's 1s level, for the metals too. A shift with the hole comes from the cost in total energy of taking an electron from one atom's O 1s, In 3d, Ga 2p or Zn 2p shell and out of the cell, while the valence electrons relax, without spin, and the atoms and the other core electrons are held. That cost less the 1s level's depth is set against its mean over eight O, or two atoms of that metal, drawn at random from the perfect cell, and the difference is added to the initial-state shift. A defect's cell is aligned with the perfect one on the levels of the half of the atoms that lie furthest from the defect. The atoms described are any hydroxyl's O, the nearest metal to any H on metal and, where electrons are trapped, the nearby metal or pair of metals whose spheres gain most s electrons in r²SCAN. Beside an H, those must also match the metals that hold the electrons in our DFT code. If that leaves no O or no metal, the most changed one is added, which is that within 4 Å whose 1s level the defect moves most, up or down. In, Ga and Zn count as bonded to O within 2.65, 2.35 and 2.5 Å, and to H within 2.45, 2.2 and 2.25, and H to O within 1.3. An initial-state shift can have the wrong sign beside a defect: in our first 450 or so defects, r²SCAN's hole added 0.4 to 1.0 eV at a hydroxyl, and took 0.3 to 1.0 eV from a metal with trapped electrons, 0.2 ± 0.1 from a hydride's metal and 0.1 ± 0.2 from an O beside a vacancy. Beside a charged defect that was alone, with no free carriers, the shifts would be roughly 0.2 eV higher for each positive charge and lower for each negative one, which can be 100% of them, and that isn't added. The few drawn atoms leave the zero of the shifts with a hole unsure by about 0.04 eV, or 8% of a shift of 0.5 eV. In five defects' cells, a cutoff of 600 eV or four k-points moved r²SCAN's shifts by at most 0.01 eV, or 2% of their mean size. Between gases, such shifts were within about 5% of those of PySCF with all electrons, though each metal had only two or three gases. No larger cell was tried, and no second code has repeated a film. Against hydroxyls' measured O 1s shifts in eight crystalline hydroxides and oxyhydroxides, r²SCAN's were 14% (0.16 eV) off on average, mostly too small, which passes our bar of 25%. LAK's and HSE06's were 12% off. In amorphous InGaZnO₄, ZnGa₂O₄ and ZnAl₂O₄, seven separations of O 1s from a metal's line, less the same in that metal's own oxide, were 92% (0.23 eV) off in r²SCAN, which misses that bar, though the sources themselves scatter by 0.1 to 0.3 eV. The shifts of metal–metal bonds in GaSe and InSe had the right sign and were 33% too small, but are too few for a test. No shift at a vacancy or a hydride was checked."], "members": [{"member": "cell 1, site 138, Zn 56 (4 O)", "note": "Its form leaves a lasting rearrangement of the film.", "r²SCAN": 0.56, "LAK": 0.54, "HSE06": 0.58}, {"member": "cell 1, site 88, Zn 44 (3 O)", "r²SCAN": 1.15, "LAK": 1.15, "HSE06": 1.22}, {"member": "cell 2, site 124, Zn 44 (5 O)", "note": "Its form leaves a lasting rearrangement of the film.", "r²SCAN": -0.25, "LAK": -0.25, "HSE06": -0.24}, {"member": "cell 2, site 127, Zn 43 (4 O)", "r²SCAN": 0.15, "LAK": 0.12, "HSE06": 0.18}, {"member": "cell 3, site 112, Zn 31 (3 O)", "r²SCAN": 0.49, "LAK": 0.46, "HSE06": 0.53}, {"HSE06": 0.2}, {"member": "cell 3, site 127, Zn 40 (3 O)", "r²SCAN": 0.44, "HSE06": 0.47}, {"member": "cell 3, site 132, Zn 59 (4 O)", "note": "Its form relaxes to another structure in HSE06.", "r²SCAN": 0.3, "LAK": 0.3, "HSE06": 0.31}, {"r²SCAN": 0.63, "LAK": 0.62, "HSE06": 0.66}, {"member": "cell 4, site 70, Zn 39 (5 O)", "note": "Its form leaves a lasting rearrangement of the film.", "r²SCAN": -0.25, "LAK": -0.23, "HSE06": -0.28}, {"member": "cell 5, site 100, Zn 57 (4 O)", "r²SCAN": 1.01, "LAK": 1.08, "HSE06": 1.04}, {"member": "cell 5, site 106, Zn 51 (4 O)", "note": "Its form leaves a lasting rearrangement of the film.", "r²SCAN": 0.1, "LAK": 0.1, "HSE06": 0.08}, {"member": "cell 6, site 112, Zn 28 (4 O)", "r²SCAN": -0.27, "LAK": -0.29, "HSE06": -0.27}, {"member": "cell 6, site 73, Zn 47 (4 O)", "HSE06": 0.18}, {"member": "cell 6, site 96, Zn 40 (4 O)", "note": "Its form leaves a lasting rearrangement of the film.", "r²SCAN": -0.33, "LAK": -0.33, "HSE06": -0.35}, {"member": "cell 7, site 151, Zn 55 (4 O)", "r²SCAN": 0.38, "HSE06": 0.36}, {"member": "cell 7, site 73, Zn 56 (4 O)", "r²SCAN": 0.63, "LAK": 0.65, "HSE06": 0.63}, {"member": "cell 7, site 91, Zn 35 (4 O)", "note": "Its form leaves a lasting rearrangement of the film.", "r²SCAN": 0.45, "LAK": 0.45, "HSE06": 0.47}, {"member": "cell 8, site 103, Zn 53 (4 O)", "note": "Its form leaves a lasting rearrangement of the film.", "r²SCAN": 0.26, "LAK": 0.29, "HSE06": 0.3}, {"member": "cell 8, site 110, Zn 38 (4 O)", "r²SCAN": -0.08, "LAK": -0.05, "HSE06": -0.05}, {"member": "cell 8, site 132, Zn 28 (3 O)", "r²SCAN": 0.6, "LAK": 0.63, "HSE06": 0.66}, {"member": "cell 8, site 78, Zn 51 (5 O)", "r²SCAN": 0.4, "LAK": 0.48, "HSE06": 0.44}]}, {"quantity": "the Ga 2p shift of the nearest metal to an H on metal at charge −1, with the hole, in eV", "methods_and_checks": ["Plane-wave PAW DFT in VASP 6.6.1, with the potentials In_d, Ga_d_GW, Zn, O and H, at 450 eV, in a periodic amorphous cell of about 72 metal atoms, made self-consistent at the one k-point (¼, ¼, ¼). Each run begins with a rough one in PBEsol, which in a charged cell gives a BRMIX warning, as it starts from neutral atoms. Every run is a single point at a structure that r²SCAN relaxed in our DFT code, in a cell that a learned potential had quenched. A defect's structure is a minimum from a search about one site. It needn't be the lowest there, nor its charge the stable one. The cell has one defect for about 100 O, and a uniform background cancels any charge. Its O are matched to the perfect film's by the least movement, which also names any vacant site, and a distance from the defect is from the nearest of that site and its H. r²SCAN and LAK are meta-GGAs, and HSE06 is a screened hybrid. A shift is a core electron's binding energy, as XPS sees it, less its element's mean in the perfect cell. An initial-state shift has no hole, and is that of the depth of r²SCAN's 1s level, for the metals too. A shift with the hole comes from the cost in total energy of taking an electron from one atom's O 1s, In 3d, Ga 2p or Zn 2p shell and out of the cell, while the valence electrons relax, without spin, and the atoms and the other core electrons are held. That cost less the 1s level's depth is set against its mean over eight O, or two atoms of that metal, drawn at random from the perfect cell, and the difference is added to the initial-state shift. A defect's cell is aligned with the perfect one on the levels of the half of the atoms that lie furthest from the defect. The atoms described are any hydroxyl's O, the nearest metal to any H on metal and, where electrons are trapped, the nearby metal or pair of metals whose spheres gain most s electrons in r²SCAN. Beside an H, those must also match the metals that hold the electrons in our DFT code. If that leaves no O or no metal, the most changed one is added, which is that within 4 Å whose 1s level the defect moves most, up or down. In, Ga and Zn count as bonded to O within 2.65, 2.35 and 2.5 Å, and to H within 2.45, 2.2 and 2.25, and H to O within 1.3. An initial-state shift can have the wrong sign beside a defect: in our first 450 or so defects, r²SCAN's hole added 0.4 to 1.0 eV at a hydroxyl, and took 0.3 to 1.0 eV from a metal with trapped electrons, 0.2 ± 0.1 from a hydride's metal and 0.1 ± 0.2 from an O beside a vacancy. Beside a charged defect that was alone, with no free carriers, the shifts would be roughly 0.2 eV higher for each positive charge and lower for each negative one, which can be 100% of them, and that isn't added. The few drawn atoms leave the zero of the shifts with a hole unsure by about 0.04 eV, or 8% of a shift of 0.5 eV. In five defects' cells, a cutoff of 600 eV or four k-points moved r²SCAN's shifts by at most 0.01 eV, or 2% of their mean size. Between gases, such shifts were within about 5% of those of PySCF with all electrons, though each metal had only two or three gases. No larger cell was tried, and no second code has repeated a film. Against hydroxyls' measured O 1s shifts in eight crystalline hydroxides and oxyhydroxides, r²SCAN's were 14% (0.16 eV) off on average, mostly too small, which passes our bar of 25%. LAK's and HSE06's were 12% off. In amorphous InGaZnO₄, ZnGa₂O₄ and ZnAl₂O₄, seven separations of O 1s from a metal's line, less the same in that metal's own oxide, were 92% (0.23 eV) off in r²SCAN, which misses that bar, though the sources themselves scatter by 0.1 to 0.3 eV. The shifts of metal–metal bonds in GaSe and InSe had the right sign and were 33% too small, but are too few for a test. No shift at a vacancy or a hydride was checked."], "members": [{"note": "Its form is of a sort that usually isn't the lowest at this charge.", "LAK": 0.22, "HSE06": 0.18}, {"member": "cell 2, site 124, Ga 9 (3 O and 1 H)", "note": "Its form is of a sort that usually isn't the lowest at this charge.", "r²SCAN": -0.22, "LAK": -0.18, "HSE06": -0.28}, {"member": "cell 2, site 80, Ga 25 (4 O and 1 H)", "note": "Its form is of a sort that usually isn't the lowest at this charge.", "r²SCAN": -0.49, "LAK": -0.47, "HSE06": -0.54}, {"member": "cell 3, site 112, Ga 11 (3 O and 1 H)", "note": "Its form is of a sort that usually isn't the lowest at this charge.", "r²SCAN": -0.29, "LAK": -0.26, "HSE06": -0.31}, {"note": "Its form leaves a lasting rearrangement of the film. Its form is of a sort that usually isn't the lowest at this charge.", "r²SCAN": 0.07, "LAK": 0.1, "HSE06": 0.07}, {"member": "cell 3, site 132, Ga 27 (4 O and 1 H)", "note": "Its form is of a sort that usually isn't the lowest at this charge.", "r²SCAN": -0.39, "LAK": -0.36, "HSE06": -0.4}, {"note": "Its form is of a sort that usually isn't the lowest at this charge.", "LAK": -0.15}, {"member": "cell 7, site 73, Ga 14 (3 O and 1 H)", "note": "Its form is of a sort that usually isn't the lowest at this charge.", "r²SCAN": -0.4, "LAK": -0.39, "HSE06": -0.43}]}, {"quantity": "the Ga 2p shift of a metal with a share of the trapped electrons at charge −1 (with two electrons trapped on metals), with the hole, in eV", "methods_and_checks": ["Plane-wave PAW DFT in VASP 6.6.1, with the potentials In_d, Ga_d_GW, Zn, O and H, at 450 eV, in a periodic amorphous cell of about 72 metal atoms, made self-consistent at the one k-point (¼, ¼, ¼). Each run begins with a rough one in PBEsol, which in a charged cell gives a BRMIX warning, as it starts from neutral atoms. Every run is a single point at a structure that r²SCAN relaxed in our DFT code, in a cell that a learned potential had quenched. A defect's structure is a minimum from a search about one site. It needn't be the lowest there, nor its charge the stable one. The cell has one defect for about 100 O, and a uniform background cancels any charge. Its O are matched to the perfect film's by the least movement, which also names any vacant site, and a distance from the defect is from the nearest of that site and its H. r²SCAN and LAK are meta-GGAs, and HSE06 is a screened hybrid. A shift is a core electron's binding energy, as XPS sees it, less its element's mean in the perfect cell. An initial-state shift has no hole, and is that of the depth of r²SCAN's 1s level, for the metals too. A shift with the hole comes from the cost in total energy of taking an electron from one atom's O 1s, In 3d, Ga 2p or Zn 2p shell and out of the cell, while the valence electrons relax, without spin, and the atoms and the other core electrons are held. That cost less the 1s level's depth is set against its mean over eight O, or two atoms of that metal, drawn at random from the perfect cell, and the difference is added to the initial-state shift. A defect's cell is aligned with the perfect one on the levels of the half of the atoms that lie furthest from the defect. The atoms described are any hydroxyl's O, the nearest metal to any H on metal and, where electrons are trapped, the nearby metal or pair of metals whose spheres gain most s electrons in r²SCAN. Beside an H, those must also match the metals that hold the electrons in our DFT code. If that leaves no O or no metal, the most changed one is added, which is that within 4 Å whose 1s level the defect moves most, up or down. In, Ga and Zn count as bonded to O within 2.65, 2.35 and 2.5 Å, and to H within 2.45, 2.2 and 2.25, and H to O within 1.3. An initial-state shift can have the wrong sign beside a defect: in our first 450 or so defects, r²SCAN's hole added 0.4 to 1.0 eV at a hydroxyl, and took 0.3 to 1.0 eV from a metal with trapped electrons, 0.2 ± 0.1 from a hydride's metal and 0.1 ± 0.2 from an O beside a vacancy. Beside a charged defect that was alone, with no free carriers, the shifts would be roughly 0.2 eV higher for each positive charge and lower for each negative one, which can be 100% of them, and that isn't added. The few drawn atoms leave the zero of the shifts with a hole unsure by about 0.04 eV, or 8% of a shift of 0.5 eV. In five defects' cells, a cutoff of 600 eV or four k-points moved r²SCAN's shifts by at most 0.01 eV, or 2% of their mean size. Between gases, such shifts were within about 5% of those of PySCF with all electrons, though each metal had only two or three gases. No larger cell was tried, and no second code has repeated a film. Against hydroxyls' measured O 1s shifts in eight crystalline hydroxides and oxyhydroxides, r²SCAN's were 14% (0.16 eV) off on average, mostly too small, which passes our bar of 25%. LAK's and HSE06's were 12% off. In amorphous InGaZnO₄, ZnGa₂O₄ and ZnAl₂O₄, seven separations of O 1s from a metal's line, less the same in that metal's own oxide, were 92% (0.23 eV) off in r²SCAN, which misses that bar, though the sources themselves scatter by 0.1 to 0.3 eV. The shifts of metal–metal bonds in GaSe and InSe had the right sign and were 33% too small, but are too few for a test. No shift at a vacancy or a hydride was checked."], "members": [{"note": "Its form lies over another that a wider search found at its site. Its form is of a sort that in HSE06 is almost never as stable as charge +1, except in Ga-rich films with no In.", "r²SCAN": -0.31, "LAK": -0.31, "HSE06": -0.33}, {"member": "cell 2, site 124, Ga 22 (3 O)", "note": "Its form is of a sort that in HSE06 is almost never as stable as charge +1, except in Ga-rich films with no In.", "r²SCAN": -0.34, "LAK": -0.38, "HSE06": -0.4}, {"member": "cell 2, site 124, Ga 23 (3 O)", "note": "Its form is of a sort that in HSE06 is almost never as stable as charge +1, except in Ga-rich films with no In.", "r²SCAN": -0.47, "LAK": -0.5, "HSE06": -0.52}, {"member": "cell 2, site 127, Ga 22 (3 O)", "note": "Its form leaves a lasting rearrangement of the film. Its form is of a sort that in HSE06 is almost never as stable as charge +1, except in Ga-rich films with no In.", "r²SCAN": -0.32, "LAK": -0.35, "HSE06": -0.38}, {"member": "cell 2, site 127, Ga 23 (3 O)", "note": "Its form leaves a lasting rearrangement of the film. Its form is of a sort that in HSE06 is almost never as stable as charge +1, except in Ga-rich films with no In.", "r²SCAN": -0.48, "LAK": -0.52, "HSE06": -0.54}, {"member": "cell 5, site 132, Ga 26 (4 O)", "note": "Its form leaves a lasting rearrangement of the film. Its form is of a sort that in HSE06 is almost never as stable as charge +1, except in Ga-rich films with no In.", "r²SCAN": -0.5, "LAK": -0.56, "HSE06": -0.57}, {"member": "cell 6, site 73, Ga 16 (3 O)", "note": "Its form is of a sort that in HSE06 is almost never as stable as charge +1, except in Ga-rich films with no In.", "r²SCAN": -0.57, "LAK": -0.6, "HSE06": -0.64}, {"member": "cell 7, site 151, Ga 12 (4 O)", "note": "Its form is of a sort that in HSE06 is almost never as stable as charge +1, except in Ga-rich films with no In.", "r²SCAN": -0.36, "LAK": -0.37}, {"member": "cell 7, site 151, Ga 14 (3 O)", "note": "Its form is of a sort that in HSE06 is almost never as stable as charge +1, except in Ga-rich films with no In.", "r²SCAN": -0.91, "LAK": -0.94, "HSE06": -0.98}, {"member": "cell 8, site 110, Ga 26 (3 O)", "note": "Its form is shallow in r²SCAN, and may ionise in a larger cell. Its form lies over another that a wider search found at its site. Its form is of a sort that in HSE06 is almost never as stable as charge +1, except in Ga-rich films with no In.", "r²SCAN": -0.83, "LAK": -0.89, "HSE06": -0.98}, {"member": "cell 8, site 78, Ga 13 (3 O)", "note": "Its form is of a sort that in HSE06 is almost never as stable as charge +1, except in Ga-rich films with no In.", "r²SCAN": -0.44, "LAK": -0.47, "HSE06": -0.5}]}, {"quantity": "the Ga 2p shift of the most changed metal within 4 Å at charge +1, with the hole, in eV", "methods_and_checks": ["Plane-wave PAW DFT in VASP 6.6.1, with the potentials In_d, Ga_d_GW, Zn, O and H, at 450 eV, in a periodic amorphous cell of about 72 metal atoms, made self-consistent at the one k-point (¼, ¼, ¼). Each run begins with a rough one in PBEsol, which in a charged cell gives a BRMIX warning, as it starts from neutral atoms. Every run is a single point at a structure that r²SCAN relaxed in our DFT code, in a cell that a learned potential had quenched. A defect's structure is a minimum from a search about one site. It needn't be the lowest there, nor its charge the stable one. The cell has one defect for about 100 O, and a uniform background cancels any charge. Its O are matched to the perfect film's by the least movement, which also names any vacant site, and a distance from the defect is from the nearest of that site and its H. r²SCAN and LAK are meta-GGAs, and HSE06 is a screened hybrid. A shift is a core electron's binding energy, as XPS sees it, less its element's mean in the perfect cell. An initial-state shift has no hole, and is that of the depth of r²SCAN's 1s level, for the metals too. A shift with the hole comes from the cost in total energy of taking an electron from one atom's O 1s, In 3d, Ga 2p or Zn 2p shell and out of the cell, while the valence electrons relax, without spin, and the atoms and the other core electrons are held. That cost less the 1s level's depth is set against its mean over eight O, or two atoms of that metal, drawn at random from the perfect cell, and the difference is added to the initial-state shift. A defect's cell is aligned with the perfect one on the levels of the half of the atoms that lie furthest from the defect. The atoms described are any hydroxyl's O, the nearest metal to any H on metal and, where electrons are trapped, the nearby metal or pair of metals whose spheres gain most s electrons in r²SCAN. Beside an H, those must also match the metals that hold the electrons in our DFT code. If that leaves no O or no metal, the most changed one is added, which is that within 4 Å whose 1s level the defect moves most, up or down. In, Ga and Zn count as bonded to O within 2.65, 2.35 and 2.5 Å, and to H within 2.45, 2.2 and 2.25, and H to O within 1.3. An initial-state shift can have the wrong sign beside a defect: in our first 450 or so defects, r²SCAN's hole added 0.4 to 1.0 eV at a hydroxyl, and took 0.3 to 1.0 eV from a metal with trapped electrons, 0.2 ± 0.1 from a hydride's metal and 0.1 ± 0.2 from an O beside a vacancy. Beside a charged defect that was alone, with no free carriers, the shifts would be roughly 0.2 eV higher for each positive charge and lower for each negative one, which can be 100% of them, and that isn't added. The few drawn atoms leave the zero of the shifts with a hole unsure by about 0.04 eV, or 8% of a shift of 0.5 eV. In five defects' cells, a cutoff of 600 eV or four k-points moved r²SCAN's shifts by at most 0.01 eV, or 2% of their mean size. Between gases, such shifts were within about 5% of those of PySCF with all electrons, though each metal had only two or three gases. No larger cell was tried, and no second code has repeated a film. Against hydroxyls' measured O 1s shifts in eight crystalline hydroxides and oxyhydroxides, r²SCAN's were 14% (0.16 eV) off on average, mostly too small, which passes our bar of 25%. LAK's and HSE06's were 12% off. In amorphous InGaZnO₄, ZnGa₂O₄ and ZnAl₂O₄, seven separations of O 1s from a metal's line, less the same in that metal's own oxide, were 92% (0.23 eV) off in r²SCAN, which misses that bar, though the sources themselves scatter by 0.1 to 0.3 eV. The shifts of metal–metal bonds in GaSe and InSe had the right sign and were 33% too small, but are too few for a test. No shift at a vacancy or a hydride was checked."], "members": [{"r²SCAN": 0.02, "LAK": 0.08, "HSE06": 0.02}, {"member": "cell 2, site 146, Ga 24 (4 O)", "r²SCAN": 0.07, "LAK": 0.08, "HSE06": 0.04}, {"LAK": 0.43, "HSE06": 0.45}, {"member": "cell 5, site 132, Ga 14 (4 O)", "r²SCAN": 0.22, "LAK": 0.25, "HSE06": 0.22}, {"member": "cell 6, site 124, Ga 7 (4 O)", "note": "Its form leaves a lasting rearrangement of the film. Its form lies over another that a wider search found at its site.", "r²SCAN": 0.06, "LAK": 0.04, "HSE06": 0.08}, {"member": "cell 7, site 102, Ga 24 (4 O)", "r²SCAN": 0.44, "LAK": 0.46, "HSE06": 0.47}]}, {"quantity": "the Zn 2p shift of a metal with a share of the trapped electrons at charge −1 (with two electrons trapped on metals), with the hole, in eV", "methods_and_checks": ["Plane-wave PAW DFT in VASP 6.6.1, with the potentials In_d, Ga_d_GW, Zn, O and H, at 450 eV, in a periodic amorphous cell of about 72 metal atoms, made self-consistent at the one k-point (¼, ¼, ¼). Each run begins with a rough one in PBEsol, which in a charged cell gives a BRMIX warning, as it starts from neutral atoms. Every run is a single point at a structure that r²SCAN relaxed in our DFT code, in a cell that a learned potential had quenched. A defect's structure is a minimum from a search about one site. It needn't be the lowest there, nor its charge the stable one. The cell has one defect for about 100 O, and a uniform background cancels any charge. Its O are matched to the perfect film's by the least movement, which also names any vacant site, and a distance from the defect is from the nearest of that site and its H. r²SCAN and LAK are meta-GGAs, and HSE06 is a screened hybrid. A shift is a core electron's binding energy, as XPS sees it, less its element's mean in the perfect cell. An initial-state shift has no hole, and is that of the depth of r²SCAN's 1s level, for the metals too. A shift with the hole comes from the cost in total energy of taking an electron from one atom's O 1s, In 3d, Ga 2p or Zn 2p shell and out of the cell, while the valence electrons relax, without spin, and the atoms and the other core electrons are held. That cost less the 1s level's depth is set against its mean over eight O, or two atoms of that metal, drawn at random from the perfect cell, and the difference is added to the initial-state shift. A defect's cell is aligned with the perfect one on the levels of the half of the atoms that lie furthest from the defect. The atoms described are any hydroxyl's O, the nearest metal to any H on metal and, where electrons are trapped, the nearby metal or pair of metals whose spheres gain most s electrons in r²SCAN. Beside an H, those must also match the metals that hold the electrons in our DFT code. If that leaves no O or no metal, the most changed one is added, which is that within 4 Å whose 1s level the defect moves most, up or down. In, Ga and Zn count as bonded to O within 2.65, 2.35 and 2.5 Å, and to H within 2.45, 2.2 and 2.25, and H to O within 1.3. An initial-state shift can have the wrong sign beside a defect: in our first 450 or so defects, r²SCAN's hole added 0.4 to 1.0 eV at a hydroxyl, and took 0.3 to 1.0 eV from a metal with trapped electrons, 0.2 ± 0.1 from a hydride's metal and 0.1 ± 0.2 from an O beside a vacancy. Beside a charged defect that was alone, with no free carriers, the shifts would be roughly 0.2 eV higher for each positive charge and lower for each negative one, which can be 100% of them, and that isn't added. The few drawn atoms leave the zero of the shifts with a hole unsure by about 0.04 eV, or 8% of a shift of 0.5 eV. In five defects' cells, a cutoff of 600 eV or four k-points moved r²SCAN's shifts by at most 0.01 eV, or 2% of their mean size. Between gases, such shifts were within about 5% of those of PySCF with all electrons, though each metal had only two or three gases. No larger cell was tried, and no second code has repeated a film. Against hydroxyls' measured O 1s shifts in eight crystalline hydroxides and oxyhydroxides, r²SCAN's were 14% (0.16 eV) off on average, mostly too small, which passes our bar of 25%. LAK's and HSE06's were 12% off. In amorphous InGaZnO₄, ZnGa₂O₄ and ZnAl₂O₄, seven separations of O 1s from a metal's line, less the same in that metal's own oxide, were 92% (0.23 eV) off in r²SCAN, which misses that bar, though the sources themselves scatter by 0.1 to 0.3 eV. The shifts of metal–metal bonds in GaSe and InSe had the right sign and were 33% too small, but are too few for a test. No shift at a vacancy or a hydride was checked."], "members": [{"member": "cell 1, site 88, Zn 30 (3 O)", "note": "Its form is shallow in r²SCAN, and may ionise in a larger cell. Its form is of a sort that in HSE06 is almost never as stable as charge +1, except in Ga-rich films with no In.", "r²SCAN": -1.06, "LAK": -1.17, "HSE06": -1.3}, {"member": "cell 2, site 146, Zn 67 (2 O)", "note": "Its form leaves a lasting rearrangement of the film. Its form lies over another that a wider search found at its site. Its form is of a sort that in HSE06 is almost never as stable as charge +1, except in Ga-rich films with no In.", "r²SCAN": 0.37, "LAK": 0.29, "HSE06": 0.38}, {"member": "cell 3, site 112, Zn 66 (3 O)", "note": "Its form is shallow in r²SCAN, and may ionise in a larger cell. Its form is of a sort that in HSE06 is almost never as stable as charge +1, except in Ga-rich films with no In.", "r²SCAN": -0.68, "LAK": -0.72, "HSE06": -0.84}, {"member": "cell 3, site 127, Zn 48 (3 O)", "note": "Its form is shallow in r²SCAN, and may ionise in a larger cell. Its form is of a sort that in HSE06 is almost never as stable as charge +1, except in Ga-rich films with no In.", "r²SCAN": -0.3, "LAK": -0.39, "HSE06": -0.36}, {"note": "Its form is of a sort that in HSE06 is almost never as stable as charge +1, except in Ga-rich films with no In."}, {"note": "Its form is of a sort that in HSE06 is almost never as stable as charge +1, except in Ga-rich films with no In."}, {"note": "Its form leaves a lasting rearrangement of the film. Its form is of a sort that in HSE06 is almost never as stable as charge +1, except in Ga-rich films with no In.", "r²SCAN": 0.08, "LAK": 0.05, "HSE06": 0.04}, {"note": "Its form leaves a lasting rearrangement of the film. Its form is of a sort that in HSE06 is almost never as stable as charge +1, except in Ga-rich films with no In.", "r²SCAN": -0.08}, {"member": "cell 4, site 70, Zn 39 (3 O)", "note": "Its form leaves a lasting rearrangement of the film. Its form is of a sort that in HSE06 is almost never as stable as charge +1, except in Ga-rich films with no In.", "r²SCAN": -0.03, "LAK": -0.06, "HSE06": -0.09}, {"member": "cell 4, site 91, Zn 38 (3 O)", "note": "Its form leaves a lasting rearrangement of the film. Its form is of a sort that in HSE06 is almost never as stable as charge +1, except in Ga-rich films with no In.", "r²SCAN": 0.09, "LAK": 0.01, "HSE06": 0.05}, {"member": "cell 5, site 100, Zn 47 (3 O)", "note": "Its form leaves a lasting rearrangement of the film. Its form is of a sort that in HSE06 is almost never as stable as charge +1, except in Ga-rich films with no In.", "r²SCAN": -0.3, "LAK": -0.37, "HSE06": -0.37}, {"member": "cell 5, site 106, Zn 33 (3 O)", "note": "Its form is of a sort that in HSE06 is almost never as stable as charge +1, except in Ga-rich films with no In.", "r²SCAN": 0.31, "LAK": 0.3, "HSE06": 0.26}, {"member": "cell 5, site 106, Zn 56 (3 O)", "note": "Its form is of a sort that in HSE06 is almost never as stable as charge +1, except in Ga-rich films with no In.", "r²SCAN": 0.04, "LAK": 0.01, "HSE06": -0.01}, {"note": "Its form leaves a lasting rearrangement of the film. Its form is of a sort that in HSE06 is almost never as stable as charge +1, except in Ga-rich films with no In.", "r²SCAN": 0.03, "LAK": -0.02, "HSE06": -0.02}, {"member": "cell 6, site 112, Zn 32 (3 O)", "note": "Its form is shallow in r²SCAN, and may ionise in a larger cell. Its form leaves a lasting rearrangement of the film. Its form is of a sort that in HSE06 is almost never as stable as charge +1, except in Ga-rich films with no In.", "r²SCAN": 0.02, "LAK": -0.02, "HSE06": -0.06}, {"member": "cell 6, site 112, Zn 37 (3 O)", "note": "Its form is shallow in r²SCAN, and may ionise in a larger cell. Its form leaves a lasting rearrangement of the film. Its form is of a sort that in HSE06 is almost never as stable as charge +1, except in Ga-rich films with no In.", "r²SCAN": -0.29, "LAK": -0.34, "HSE06": -0.38}, {"member": "cell 6, site 124, Zn 47 (3 O)", "note": "Its form leaves a lasting rearrangement of the film. Its form lies over another that a wider search found at its site. Its form is of a sort that in HSE06 is almost never as stable as charge +1, except in Ga-rich films with no In.", "LAK": -0.49, "HSE06": -0.49}, {"member": "cell 6, site 124, Zn 49 (3 O)", "note": "Its form leaves a lasting rearrangement of the film. Its form lies over another that a wider search found at its site. Its form is of a sort that in HSE06 is almost never as stable as charge +1, except in Ga-rich films with no In.", "r²SCAN": -0.05, "LAK": -0.1, "HSE06": -0.12}, {"member": "cell 6, site 73, Zn 41 (3 O)", "note": "Its form is of a sort that in HSE06 is almost never as stable as charge +1, except in Ga-rich films with no In.", "r²SCAN": -0.05, "LAK": -0.08, "HSE06": -0.12}, {"member": "cell 7, site 102, Zn 46 (3 O)", "note": "Its form leaves a lasting rearrangement of the film. Its form is of a sort that in HSE06 is almost never as stable as charge +1, except in Ga-rich films with no In.", "r²SCAN": -0.05, "LAK": -0.1}, {"member": "cell 7, site 102, Zn 50 (3 O)", "note": "Its form leaves a lasting rearrangement of the film. Its form is of a sort that in HSE06 is almost never as stable as charge +1, except in Ga-rich films with no In.", "HSE06": 0.15}, {"member": "cell 7, site 73, Zn 31 (3 O)", "note": "Its form leaves a lasting rearrangement of the film. Its form is of a sort that in HSE06 is almost never as stable as charge +1, except in Ga-rich films with no In.", "r²SCAN": -0.12, "LAK": -0.15}, {"member": "cell 7, site 91, Zn 35 (3 O)", "note": "Its form is shallow in r²SCAN, and may ionise in a larger cell. Its form is of a sort that in HSE06 is almost never as stable as charge +1, except in Ga-rich films with no In.", "r²SCAN": -0.15, "LAK": -0.2, "HSE06": -0.29}, {"member": "cell 7, site 91, Zn 55 (3 O)", "note": "Its form is shallow in r²SCAN, and may ionise in a larger cell. Its form is of a sort that in HSE06 is almost never as stable as charge +1, except in Ga-rich films with no In.", "r²SCAN": -0.58, "LAK": -0.63, "HSE06": -0.71}, {"member": "cell 8, site 103, Zn 34 (3 O)", "note": "Its form leaves a lasting rearrangement of the film. Its form is of a sort that in HSE06 is almost never as stable as charge +1, except in Ga-rich films with no In.", "r²SCAN": -0.01, "LAK": -0.02, "HSE06": -0.02}, {"member": "cell 8, site 103, Zn 59 (3 O)", "note": "Its form leaves a lasting rearrangement of the film. Its form is of a sort that in HSE06 is almost never as stable as charge +1, except in Ga-rich films with no In.", "r²SCAN": -0.01, "LAK": -0.04, "HSE06": -0.04}, {"member": "cell 8, site 110, Zn 66 (3 O)", "note": "Its form is shallow in r²SCAN, and may ionise in a larger cell. Its form lies over another that a wider search found at its site. Its form is of a sort that in HSE06 is almost never as stable as charge +1, except in Ga-rich films with no In.", "r²SCAN": -0.46, "LAK": -0.53, "HSE06": -0.57}, {"member": "cell 8, site 132, Zn 39 (3 O)", "note": "Its form is shallow in r²SCAN, and may ionise in a larger cell. Its form is of a sort that in HSE06 is almost never as stable as charge +1, except in Ga-rich films with no In.", "HSE06": -0.23}, {"member": "cell 8, site 78, Zn 32 (3 O)", "note": "Its form is of a sort that in HSE06 is almost never as stable as charge +1, except in Ga-rich films with no In.", "r²SCAN": 0.03, "LAK": 0.02, "HSE06": 0.0}]}, {"quantity": "the In 3d shift of the most changed metal within 4 Å at charge +1, with the hole, in eV", "methods_and_checks": ["Plane-wave PAW DFT in VASP 6.6.1, with the potentials In_d, Ga_d_GW, Zn, O and H, at 450 eV, in a periodic amorphous cell of about 72 metal atoms, made self-consistent at the one k-point (¼, ¼, ¼). Each run begins with a rough one in PBEsol, which in a charged cell gives a BRMIX warning, as it starts from neutral atoms. Every run is a single point at a structure that r²SCAN relaxed in our DFT code, in a cell that a learned potential had quenched. A defect's structure is a minimum from a search about one site. It needn't be the lowest there, nor its charge the stable one. The cell has one defect for about 100 O, and a uniform background cancels any charge. Its O are matched to the perfect film's by the least movement, which also names any vacant site, and a distance from the defect is from the nearest of that site and its H. r²SCAN and LAK are meta-GGAs, and HSE06 is a screened hybrid. A shift is a core electron's binding energy, as XPS sees it, less its element's mean in the perfect cell. An initial-state shift has no hole, and is that of the depth of r²SCAN's 1s level, for the metals too. A shift with the hole comes from the cost in total energy of taking an electron from one atom's O 1s, In 3d, Ga 2p or Zn 2p shell and out of the cell, while the valence electrons relax, without spin, and the atoms and the other core electrons are held. That cost less the 1s level's depth is set against its mean over eight O, or two atoms of that metal, drawn at random from the perfect cell, and the difference is added to the initial-state shift. A defect's cell is aligned with the perfect one on the levels of the half of the atoms that lie furthest from the defect. The atoms described are any hydroxyl's O, the nearest metal to any H on metal and, where electrons are trapped, the nearby metal or pair of metals whose spheres gain most s electrons in r²SCAN. Beside an H, those must also match the metals that hold the electrons in our DFT code. If that leaves no O or no metal, the most changed one is added, which is that within 4 Å whose 1s level the defect moves most, up or down. In, Ga and Zn count as bonded to O within 2.65, 2.35 and 2.5 Å, and to H within 2.45, 2.2 and 2.25, and H to O within 1.3. An initial-state shift can have the wrong sign beside a defect: in our first 450 or so defects, r²SCAN's hole added 0.4 to 1.0 eV at a hydroxyl, and took 0.3 to 1.0 eV from a metal with trapped electrons, 0.2 ± 0.1 from a hydride's metal and 0.1 ± 0.2 from an O beside a vacancy. Beside a charged defect that was alone, with no free carriers, the shifts would be roughly 0.2 eV higher for each positive charge and lower for each negative one, which can be 100% of them, and that isn't added. The few drawn atoms leave the zero of the shifts with a hole unsure by about 0.04 eV, or 8% of a shift of 0.5 eV. In five defects' cells, a cutoff of 600 eV or four k-points moved r²SCAN's shifts by at most 0.01 eV, or 2% of their mean size. Between gases, such shifts were within about 5% of those of PySCF with all electrons, though each metal had only two or three gases. No larger cell was tried, and no second code has repeated a film. Against hydroxyls' measured O 1s shifts in eight crystalline hydroxides and oxyhydroxides, r²SCAN's were 14% (0.16 eV) off on average, mostly too small, which passes our bar of 25%. LAK's and HSE06's were 12% off. In amorphous InGaZnO₄, ZnGa₂O₄ and ZnAl₂O₄, seven separations of O 1s from a metal's line, less the same in that metal's own oxide, were 92% (0.23 eV) off in r²SCAN, which misses that bar, though the sources themselves scatter by 0.1 to 0.3 eV. The shifts of metal–metal bonds in GaSe and InSe had the right sign and were 33% too small, but are too few for a test. No shift at a vacancy or a hydride was checked."], "members": [{"member": "cell 2, site 80, In 2 (5 O)", "r²SCAN": 0.67, "LAK": 0.7, "HSE06": 0.75}, {"note": "Its form leaves a lasting rearrangement of the film.", "r²SCAN": 0.7, "LAK": 0.71, "HSE06": 0.72}, {"member": "cell 4, site 91, In 4 (6 O)", "r²SCAN": 0.15}]}]}